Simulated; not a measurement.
{"material": "Au in Ta at 650 K", "family": "solutes at the grain boundaries of liners, plugs and other chip metals", "design": {"metal": "Ta", "solute": "Au", "kelvin": 650}, "subject": "A solute's segregation to high-angle grain boundaries of a metal", "method": "The DFT code: r²SCAN with PAW at 420 eV and Gaussian smearing of 0.2 eV, extrapolated to none, with spin where the host is Co, and a starting spin on solutes that may keep one. One solute lies in a crystal of 96 to 128 atoms, or at one of three high-angle boundaries in a periodic bicrystal of 80 to 112. The learned potential PET-OMat (or PET-MAD, for Ti, and for O and F in Co, Mo and W) picks up to four sites at each, and DFT relaxes them. The boundaries' widths, the harmonic vibrations and the thermal expansion come from such a potential. White and Coghlan's isotherm combines the sites. Each energy is corrected, from DFT's stress, for the strain that the cell would release if the grain could swell or the boundary widen. The boundary's stiffness is the potential's.", "check_against_measurements": {"summary": "No usable free energy of one solute was found measured in any of these metals, so the checks are on others. On fourteen pairs in Cu, Ni, Al, Pt and Nb, the change between two solutes was 0.28 eV off, against 0.46 for predicting no change, and on ten in Fe it was 0.55 against 0.35, mostly since P and S were 1.1 and 0.7 eV too strong, with nearly every large change in the right direction. The measured values were about 0.6 of ours, so the error grows with the strength. Four pairs in hcp metals were checked, which is too few for a verdict. Ca and Y in Mg (−0.37 and −0.25 eV) were near the −0.32 and −0.27 that we derived from single boundaries' profiles (Mouhib 2024, whose own value from the peak is about −0.16, and Robson 2016). Co and Cr in Zr were too strong by 1.2 and 0.5 eV, against tracer diffusion's −0.07 and 0 (Corvalán Moya 2007), and the cause is unchecked. In an as-grown Ru film, which needn't be at equilibrium, one impurity that segregates in our calculation wasn't enriched at the boundaries (Wang and co-workers). Nothing checks the deepest site or the added volume, and the clean boundaries' energies, which the reports print, failed a check against hot metals, by threefold in W and Mo.", "properties": {"free energy of segregation to the boundaries": {"bar": "unchecked", "least_change_taken_as_resolved": "0.7 eV"}}, "failed": {"a clean boundary's energy": "an error in a change of 0.60 in the logarithm, against a bar of 0.30 and 0.50 for predicting no change"}}, "limits": "Three ordered boundaries stand for a polycrystal's. The sites fill independently, so solutes neither attract nor repel one another, beyond their own images 5 to 10 Å away. Whether the solute would dissolve or precipitate isn't tested. A site is set aside if the boundary rebuilds around it and stays so without the solute. In the small cell one grain can slide about 1 Å towards a solute. Such sites are kept, and their number is rough. A solute with no preference comes out near −0.05 eV, since the sites that are counted can make several monolayers. The boundaries in Ti, hcp Co and Au include twins or other boundaries of low energy, since some that are more general rebuild in the potential. r²SCAN in the DFT code gives hcp Co a fault of −75 mJ/m², against a measured 27 (Korner 1983), and magnetises Pd, which is held nonmagnetic here. The causes are unchecked. A solute with spin starts from one state in each cell, and no lower one is sought. In test cells of non-magnetic metals, of which only Cu's had a grain boundary, other starts lowered none by more than 0.13 eV, except Co in Au (0.7 eV). At the twist boundaries of Ti and hcp Co, the k-mesh lacks some of the cell's symmetry along its long axis, which the DFT code may warn of. The effect wasn't measured.", "values": [{"property": "volume that one dissolved atom adds", "value": -2.114, "unit": "Å³"}, {"property": "free energy of segregation to the boundaries", "value": -0.49, "unit": "eV"}, {"property": "segregation energy at the deepest site that was calculated", "value": -0.345, "unit": "eV"}], "free_energy_of_segregation_eV_by_kelvin": {"400": -0.404, "500": -0.436, "600": -0.472, "700": -0.509, "800": -0.548, "900": -0.588}, "report": "Ta is bcc here, with a = 3.305 Å and a bulk modulus of 202 GPa.\nIn the grain, Au (in place of one Ta, 14 neighbours at 2.90–3.32 Å and the next at 4.66) changes the volume by -2.11 Å³, or -12% of one Ta atom's. The learned potential PET-OMat relaxed that cell, and r²SCAN relaxed it further.\nThe energy to move one Au from the grain to each site, without vibrations, so that a negative one attracts it. The learned potential PET-OMat picked and first relaxed these sites, and r²SCAN in the DFT code relaxed them further wherever its forces asked for that. A site's number names a place in that clean boundary, and is the same for every solute in this metal. Its count can take in other sites that are nearly alike.\n  Σ11(332) tilt, clean 1.24 J/m² at 0 K:\n    -0.23 eV, counted as 7.8 sites/nm² (in place of one Ta, 0.1 Å from site 1, with like sites only 3.05 Å apart, 12 neighbours at 2.70–3.24 Å and the next at 4.39)\n    +0.32 eV, counted as 15.6 sites/nm² (in place of one Ta, 0.2 Å from site 4, 14 neighbours at 2.87–3.55 Å and the next at 4.21)\n  Σ5(310) tilt, clean 1.55 J/m² at 0 K:\n    -0.09 eV, counted as 11.6 sites/nm² (in place of one Ta, 0.1 Å from site 2, 11 neighbours at 2.71–3.30 Å and the next at 3.64)\n    -0.09 eV, counted as 11.6 sites/nm² (in place of one Ta, 0.4 Å from site 1, with like sites only 2.94 Å apart, 10 neighbours at 2.68–3.30 Å and the next at 3.63)\n    +0.10 eV, counted as 11.6 sites/nm² (in place of one Ta, 0.2 Å from site 3, 13 neighbours at 2.81–3.40 Å and the next at 4.02)\n  Σ5(210) tilt, clean 1.50 J/m² at 0 K:\n    -0.34 eV, counted as 4.1 sites/nm² (in place of one Ta, 0.0 Å from site 2, 12 neighbours at 2.74–3.25 Å and the next at 4.41)\n    -0.32 eV, counted as 4.1 sites/nm² (in place of one Ta, 0.1 Å from site 3, with like sites only 2.63 Å apart, 12 neighbours at 2.65–3.24 Å and the next at 4.32)\n    -0.27 eV, counted as 4.1 sites/nm² (in place of one Ta, 0.1 Å from site 3, with like sites only 2.63 Å apart, 12 neighbours at 2.65–3.23 Å and the next at 4.32)\nTo the three boundaries together, at 650 K and a quarter of a monolayer, the free energy of segregation is -0.49 eV. It would be -0.23 without the vibrations and thermal expansion, which are the learned potential's, on the structures that it relaxed.", "cells": [{"cell": "clean grain", "k_mesh": [4, 4, 4], "energy_eV": -1272872.4726593425, "stress_GPa": [[-0.051, 0.0, -0.0], [0.0, -0.051, 0.0], [-0.0, 0.0, -0.051]], "total_site_moment_bohr_magnetons": 0.0, "start_made_by": "the ideal lattice", "start_angstrom": {"symbols": ["Ta", "Ta", "Ta", "Ta", "Ta", "Ta", "Ta", "Ta", "Ta", "Ta", "Ta", "Ta", "Ta", "Ta", "Ta", "Ta", "Ta", "Ta", "Ta", "Ta", "Ta", "Ta", "Ta", "Ta", "Ta", "Ta", "Ta", "Ta", "Ta", "Ta", "Ta", "Ta", "Ta", "Ta", "Ta", "Ta", "Ta", "Ta", "Ta", "Ta", "Ta", "Ta", "Ta", "Ta", "Ta", "Ta", "Ta", "Ta", "Ta", "Ta", "Ta", "Ta", "Ta", "Ta", "Ta", "Ta", "Ta", "Ta", "Ta", "Ta", "Ta", "Ta", "Ta", "Ta", "Ta", "Ta", "Ta", "Ta", "Ta", "Ta", "Ta", "Ta", "Ta", "Ta", "Ta", "Ta", "Ta", "Ta", "Ta", "Ta", "Ta", "Ta", "Ta", "Ta", "Ta", "Ta", "Ta", "Ta", "Ta", "Ta", "Ta", "Ta", "Ta", "Ta", "Ta", "Ta", "Ta", "Ta", "Ta", "Ta", "Ta", "Ta", "Ta", "Ta", "Ta", "Ta", "Ta", "Ta", "Ta", "Ta", "Ta", "Ta", "Ta", "Ta", "Ta", "Ta", "Ta", "Ta", "Ta", "Ta", "Ta", "Ta", "Ta", "Ta", "Ta", "Ta", "Ta", "Ta"], "cell": [[13.2208, 0.0, 0.0], [0.0, 13.2208, 0.0], [0.0, 0.0, 13.2208]], "positions": [[0.0, 0.0, 0.0], [1.6526, 1.6526, 1.6526], [0.0, 0.0, 3.3052], [1.6526, 1.6526, 4.9578], [0.0, 0.0, 6.6104], [1.6526, 1.6526, 8.263], [0.0, 0.0, 9.9156], [1.6526, 1.6526, 11.5682], [0.0, 3.3052, 0.0], [1.6526, 4.9578, 1.6526], [0.0, 3.3052, 3.3052], [1.6526, 4.9578, 4.9578], [0.0, 3.3052, 6.6104], [1.6526, 4.9578, 8.263], [0.0, 3.3052, 9.9156], [1.6526, 4.9578, 11.5682], [0.0, 6.6104, 0.0], [1.6526, 8.263, 1.6526], [0.0, 6.6104, 3.3052], [1.6526, 8.263, 4.9578], [0.0, 6.6104, 6.6104], [1.6526, 8.263, 8.263], [0.0, 6.6104, 9.9156], [1.6526, 8.263, 11.5682], [0.0, 9.9156, 0.0], [1.6526, 11.5682, 1.6526], [0.0, 9.9156, 3.3052], [1.6526, 11.5682, 4.9578], [0.0, 9.9156, 6.6104], [1.6526, 11.5682, 8.263], [0.0, 9.9156, 9.9156], [1.6526, 11.5682, 11.5682], [3.3052, 0.0, 0.0], [4.9578, 1.6526, 1.6526], [3.3052, 0.0, 3.3052], [4.9578, 1.6526, 4.9578], [3.3052, 0.0, 6.6104], [4.9578, 1.6526, 8.263], [3.3052, 0.0, 9.9156], [4.9578, 1.6526, 11.5682], [3.3052, 3.3052, 0.0], [4.9578, 4.9578, 1.6526], [3.3052, 3.3052, 3.3052], [4.9578, 4.9578, 4.9578], [3.3052, 3.3052, 6.6104], [4.9578, 4.9578, 8.263], [3.3052, 3.3052, 9.9156], [4.9578, 4.9578, 11.5682], [3.3052, 6.6104, 0.0], [4.9578, 8.263, 1.6526], [3.3052, 6.6104, 3.3052], [4.9578, 8.263, 4.9578], [3.3052, 6.6104, 6.6104], [4.9578, 8.263, 8.263], [3.3052, 6.6104, 9.9156], [4.9578, 8.263, 11.5682], [3.3052, 9.9156, 0.0], [4.9578, 11.5682, 1.6526], [3.3052, 9.9156, 3.3052], [4.9578, 11.5682, 4.9578], [3.3052, 9.9156, 6.6104], [4.9578, 11.5682, 8.263], [3.3052, 9.9156, 9.9156], [4.9578, 11.5682, 11.5682], [6.6104, 0.0, 0.0], [8.263, 1.6526, 1.6526], [6.6104, 0.0, 3.3052], [8.263, 1.6526, 4.9578], [6.6104, 0.0, 6.6104], [8.263, 1.6526, 8.263], [6.6104, 0.0, 9.9156], [8.263, 1.6526, 11.5682], [6.6104, 3.3052, 0.0], [8.263, 4.9578, 1.6526], [6.6104, 3.3052, 3.3052], [8.263, 4.9578, 4.9578], [6.6104, 3.3052, 6.6104], [8.263, 4.9578, 8.263], [6.6104, 3.3052, 9.9156], [8.263, 4.9578, 11.5682], [6.6104, 6.6104, 0.0], [8.263, 8.263, 1.6526], [6.6104, 6.6104, 3.3052], [8.263, 8.263, 4.9578], [6.6104, 6.6104, 6.6104], [8.263, 8.263, 8.263], [6.6104, 6.6104, 9.9156], [8.263, 8.263, 11.5682], [6.6104, 9.9156, 0.0], [8.263, 11.5682, 1.6526], [6.6104, 9.9156, 3.3052], [8.263, 11.5682, 4.9578], [6.6104, 9.9156, 6.6104], [8.263, 11.5682, 8.263], [6.6104, 9.9156, 9.9156], [8.263, 11.5682, 11.5682], [9.9156, 0.0, 0.0], [11.5682, 1.6526, 1.6526], [9.9156, 0.0, 3.3052], [11.5682, 1.6526, 4.9578], [9.9156, 0.0, 6.6104], [11.5682, 1.6526, 8.263], [9.9156, 0.0, 9.9156], [11.5682, 1.6526, 11.5682], [9.9156, 3.3052, 0.0], [11.5682, 4.9578, 1.6526], [9.9156, 3.3052, 3.3052], [11.5682, 4.9578, 4.9578], [9.9156, 3.3052, 6.6104], [11.5682, 4.9578, 8.263], [9.9156, 3.3052, 9.9156], [11.5682, 4.9578, 11.5682], [9.9156, 6.6104, 0.0], [11.5682, 8.263, 1.6526], [9.9156, 6.6104, 3.3052], [11.5682, 8.263, 4.9578], [9.9156, 6.6104, 6.6104], [11.5682, 8.263, 8.263], [9.9156, 6.6104, 9.9156], [11.5682, 8.263, 11.5682], [9.9156, 9.9156, 0.0], [11.5682, 11.5682, 1.6526], [9.9156, 9.9156, 3.3052], [11.5682, 11.5682, 4.9578], [9.9156, 9.9156, 6.6104], [11.5682, 11.5682, 8.263], [9.9156, 9.9156, 9.9156], [11.5682, 11.5682, 11.5682]]}, "relaxed_by_dft_angstrom": {"symbols": ["Ta", "Ta", "Ta", "Ta", "Ta", "Ta", "Ta", "Ta", "Ta", "Ta", "Ta", "Ta", "Ta", "Ta", "Ta", "Ta", "Ta", "Ta", "Ta", "Ta", "Ta", "Ta", "Ta", "Ta", "Ta", "Ta", "Ta", "Ta", "Ta", "Ta", "Ta", "Ta", "Ta", "Ta", "Ta", "Ta", "Ta", "Ta", "Ta", "Ta", "Ta", "Ta", "Ta", "Ta", "Ta", "Ta", "Ta", "Ta", "Ta", "Ta", "Ta", "Ta", "Ta", "Ta", "Ta", "Ta", "Ta", "Ta", "Ta", "Ta", "Ta", "Ta", "Ta", "Ta", "Ta", "Ta", "Ta", "Ta", "Ta", "Ta", "Ta", "Ta", "Ta", "Ta", "Ta", "Ta", "Ta", "Ta", "Ta", "Ta", "Ta", "Ta", "Ta", "Ta", "Ta", "Ta", "Ta", "Ta", "Ta", "Ta", "Ta", "Ta", "Ta", "Ta", "Ta", "Ta", "Ta", "Ta", "Ta", "Ta", "Ta", "Ta", "Ta", "Ta", "Ta", "Ta", "Ta", "Ta", "Ta", "Ta", "Ta", "Ta", "Ta", "Ta", "Ta", "Ta", "Ta", "Ta", "Ta", "Ta", "Ta", "Ta", "Ta", "Ta", "Ta", "Ta", "Ta", "Ta"], "cell": [[13.2208, 0.0, 0.0], [0.0, 13.2208, 0.0], [0.0, 0.0, 13.2208]], "positions": [[-0.0, -0.0, -0.0], [1.6526, 1.6526, 1.6526], [-0.0, -0.0, 3.3052], [1.6526, 1.6526, 4.9578], [-0.0, -0.0, 6.6104], [1.6526, 1.6526, 8.263], [-0.0, -0.0, 9.9156], [1.6526, 1.6526, 11.5682], [-0.0, 3.3052, -0.0], [1.6526, 4.9578, 1.6526], [-0.0, 3.3052, 3.3052], [1.6526, 4.9578, 4.9578], [-0.0, 3.3052, 6.6104], [1.6526, 4.9578, 8.263], [-0.0, 3.3052, 9.9156], [1.6526, 4.9578, 11.5682], [-0.0, 6.6104, -0.0], [1.6526, 8.263, 1.6526], [-0.0, 6.6104, 3.3052], [1.6526, 8.263, 4.9578], [-0.0, 6.6104, 6.6104], [1.6526, 8.263, 8.263], [-0.0, 6.6104, 9.9156], [1.6526, 8.263, 11.5682], [-0.0, 9.9156, -0.0], [1.6526, 11.5682, 1.6526], [-0.0, 9.9156, 3.3052], [1.6526, 11.5682, 4.9578], [-0.0, 9.9156, 6.6104], [1.6526, 11.5682, 8.263], [-0.0, 9.9156, 9.9156], [1.6526, 11.5682, 11.5682], [3.3052, -0.0, -0.0], [4.9578, 1.6526, 1.6526], [3.3052, -0.0, 3.3052], [4.9578, 1.6526, 4.9578], [3.3052, -0.0, 6.6104], [4.9578, 1.6526, 8.263], [3.3052, -0.0, 9.9156], [4.9578, 1.6526, 11.5682], [3.3052, 3.3052, -0.0], [4.9578, 4.9578, 1.6526], [3.3052, 3.3052, 3.3052], [4.9578, 4.9578, 4.9578], [3.3052, 3.3052, 6.6104], [4.9578, 4.9578, 8.263], [3.3052, 3.3052, 9.9156], [4.9578, 4.9578, 11.5682], [3.3052, 6.6104, -0.0], [4.9578, 8.263, 1.6526], [3.3052, 6.6104, 3.3052], [4.9578, 8.263, 4.9578], [3.3052, 6.6104, 6.6104], [4.9578, 8.263, 8.263], [3.3052, 6.6104, 9.9156], [4.9578, 8.263, 11.5682], [3.3052, 9.9156, -0.0], [4.9578, 11.5682, 1.6526], [3.3052, 9.9156, 3.3052], [4.9578, 11.5682, 4.9578], [3.3052, 9.9156, 6.6104], [4.9578, 11.5682, 8.263], [3.3052, 9.9156, 9.9156], [4.9578, 11.5682, 11.5682], [6.6104, -0.0, -0.0], [8.263, 1.6526, 1.6526], [6.6104, -0.0, 3.3052], [8.263, 1.6526, 4.9578], [6.6104, -0.0, 6.6104], [8.263, 1.6526, 8.263], [6.6104, -0.0, 9.9156], [8.263, 1.6526, 11.5682], [6.6104, 3.3052, -0.0], [8.263, 4.9578, 1.6526], [6.6104, 3.3052, 3.3052], [8.263, 4.9578, 4.9578], [6.6104, 3.3052, 6.6104], [8.263, 4.9578, 8.263], [6.6104, 3.3052, 9.9156], [8.263, 4.9578, 11.5682], [6.6104, 6.6104, -0.0], [8.263, 8.263, 1.6526], [6.6104, 6.6104, 3.3052], [8.263, 8.263, 4.9578], [6.6104, 6.6104, 6.6104], [8.263, 8.263, 8.263], [6.6104, 6.6104, 9.9156], [8.263, 8.263, 11.5682], [6.6104, 9.9156, -0.0], [8.263, 11.5682, 1.6526], [6.6104, 9.9156, 3.3052], [8.263, 11.5682, 4.9578], [6.6104, 9.9156, 6.6104], [8.263, 11.5682, 8.263], [6.6104, 9.9156, 9.9156], [8.263, 11.5682, 11.5682], [9.9156, -0.0, -0.0], [11.5682, 1.6526, 1.6526], [9.9156, -0.0, 3.3052], [11.5682, 1.6526, 4.9578], [9.9156, -0.0, 6.6104], [11.5682, 1.6526, 8.263], [9.9156, -0.0, 9.9156], [11.5682, 1.6526, 11.5682], [9.9156, 3.3052, -0.0], [11.5682, 4.9578, 1.6526], [9.9156, 3.3052, 3.3052], [11.5682, 4.9578, 4.9578], [9.9156, 3.3052, 6.6104], [11.5682, 4.9578, 8.263], [9.9156, 3.3052, 9.9156], [11.5682, 4.9578, 11.5682], [9.9156, 6.6104, -0.0], [11.5682, 8.263, 1.6526], [9.9156, 6.6104, 3.3052], [11.5682, 8.263, 4.9578], [9.9156, 6.6104, 6.6104], [11.5682, 8.263, 8.263], [9.9156, 6.6104, 9.9156], [11.5682, 8.263, 11.5682], [9.9156, 9.9156, -0.0], [11.5682, 11.5682, 1.6526], [9.9156, 9.9156, 3.3052], [11.5682, 11.5682, 4.9578], [9.9156, 9.9156, 6.6104], [11.5682, 11.5682, 8.263], [9.9156, 9.9156, 9.9156], [11.5682, 11.5682, 11.5682]]}}, {"cell": "grain with one Au", "site": "in place of one Ta, 14 neighbours at 2.90–3.32 Å and the next at 4.66", "energy_from_the_grain_eV": 0.0, "k_mesh": [4, 4, 4], "energy_eV": -1276092.1921812282, "stress_GPa": [[0.1341, -0.0, -0.0], [-0.0, 0.1341, -0.0], [-0.0, -0.0, 0.1341]], "total_site_moment_bohr_magnetons": 0.0, "start_made_by": "relaxation in the learned potential PET-OMat", "start_angstrom": {"symbols": ["Au", "Ta", "Ta", "Ta", "Ta", "Ta", "Ta", "Ta", "Ta", "Ta", "Ta", "Ta", "Ta", "Ta", "Ta", "Ta", "Ta", "Ta", "Ta", "Ta", "Ta", "Ta", "Ta", "Ta", "Ta", "Ta", "Ta", "Ta", "Ta", "Ta", "Ta", "Ta", "Ta", "Ta", "Ta", "Ta", "Ta", "Ta", "Ta", "Ta", "Ta", "Ta", "Ta", "Ta", "Ta", "Ta", "Ta", "Ta", "Ta", "Ta", "Ta", "Ta", "Ta", "Ta", "Ta", "Ta", "Ta", "Ta", "Ta", "Ta", "Ta", "Ta", "Ta", "Ta", "Ta", "Ta", "Ta", "Ta", "Ta", "Ta", "Ta", "Ta", "Ta", "Ta", "Ta", "Ta", "Ta", "Ta", "Ta", "Ta", "Ta", "Ta", "Ta", "Ta", "Ta", "Ta", "Ta", "Ta", "Ta", "Ta", "Ta", "Ta", "Ta", "Ta", "Ta", "Ta", "Ta", "Ta", "Ta", "Ta", "Ta", "Ta", "Ta", "Ta", "Ta", "Ta", "Ta", "Ta", "Ta", "Ta", "Ta", "Ta", "Ta", "Ta", "Ta", "Ta", "Ta", "Ta", "Ta", "Ta", "Ta", "Ta", "Ta", "Ta", "Ta", "Ta", "Ta", "Ta"], "cell": [[13.2208, 0.0, 0.0], [0.0, 13.2208, 0.0], [0.0, 0.0, 13.2208]], "positions": [[0.000457, 0.001355, 0.004553], [1.675258, 1.676156, 1.679353], [0.000457, 0.001355, 3.324576], [1.649284, 1.650182, 4.945865], [0.000457, 0.001355, 6.614953], [1.649284, 1.650182, 8.28404], [0.000457, 0.001355, 9.90533], [1.675258, 1.676156, 11.550552], [0.000457, 3.321378, 0.004553], [1.649284, 4.942668, 1.65338], [0.000457, 3.303146, 3.306344], [1.652501, 4.963279, 4.966477], [0.000457, 3.300947, 6.614953], [1.652501, 4.963279, 8.263429], [0.000457, 3.303146, 9.923562], [1.649284, 4.942668, 11.576526], [0.000457, 6.611755, 0.004553], [1.649284, 8.280843, 1.65338], [0.000457, 6.611755, 3.304144], [1.652501, 8.260232, 4.966477], [0.000457, 6.611755, 6.614953], [1.652501, 8.260232, 8.263429], [0.000457, 6.611755, 9.925761], [1.649284, 8.280843, 11.576526], [0.000457, 9.902132, 0.004553], [1.675258, 11.547355, 1.679353], [0.000457, 9.920364, 3.306344], [1.649284, 11.573329, 4.945865], [0.000457, 9.922564, 6.614953], [1.649284, 11.573329, 8.28404], [0.000457, 9.920364, 9.923562], [1.675258, 11.547355, 11.550552], [3.32048, 0.001355, 0.004553], [4.94177, 1.650182, 1.65338], [3.302248, 0.001355, 3.306344], [4.962381, 1.653399, 4.966477], [3.300049, 0.001355, 6.614953], [4.962381, 1.653399, 8.263429], [3.302248, 0.001355, 9.923562], [4.94177, 1.650182, 11.576526], [3.302248, 3.303146, 0.004553], [4.962381, 4.963279, 1.656596], [3.310241, 3.311139, 3.314336], [4.958482, 4.95938, 4.962577], [3.299509, 3.300407, 6.614953], [4.958482, 4.95938, 8.267328], [3.310241, 3.311139, 9.915569], [4.962381, 4.963279, 11.57331], [3.300049, 6.611755, 0.004553], [4.962381, 8.260232, 1.656596], [3.299509, 6.611755, 3.303604], [4.958482, 8.264131, 4.962577], [3.308406, 6.611755, 6.614953], [4.958482, 8.264131, 8.267328], [3.299509, 6.611755, 9.926301], [4.962381, 8.260232, 11.57331], [3.302248, 9.920364, 0.004553], [4.94177, 11.573329, 1.65338], [3.310241, 9.912372, 3.314336], [4.962381, 11.570112, 4.966477], [3.299509, 9.923104, 6.614953], [4.962381, 11.570112, 8.263429], [3.310241, 9.912372, 9.915569], [4.94177, 11.573329, 11.576526], [6.610857, 0.001355, 0.004553], [8.279945, 1.650182, 1.65338], [6.610857, 0.001355, 3.304144], [8.259334, 1.653399, 4.966477], [6.610857, 0.001355, 6.614953], [8.259334, 1.653399, 8.263429], [6.610857, 0.001355, 9.925761], [8.279945, 1.650182, 11.576526], [6.610857, 3.300947, 0.004553], [8.259334, 4.963279, 1.656596], [6.610857, 3.300407, 3.303604], [8.263233, 4.95938, 4.962577], [6.610857, 3.309304, 6.614953], [8.263233, 4.95938, 8.267328], [6.610857, 3.300407, 9.926301], [8.259334, 4.963279, 11.57331], [6.610857, 6.611755, 0.004553], [8.259334, 8.260232, 1.656596], [6.610857, 6.611755, 3.312501], [8.263233, 8.264131, 4.962577], [6.610857, 6.611755, 6.614953], [8.263233, 8.264131, 8.267328], [6.610857, 6.611755, 9.917404], [8.259334, 8.260232, 11.57331], [6.610857, 9.922564, 0.004553], [8.279945, 11.573329, 1.65338], [6.610857, 9.923104, 3.303604], [8.259334, 11.570112, 4.966477], [6.610857, 9.914207, 6.614953], [8.259334, 11.570112, 8.263429], [6.610857, 9.923104, 9.926301], [8.279945, 11.573329, 11.576526], [9.901234, 0.001355, 0.004553], [11.546457, 1.676156, 1.679353], [9.919466, 0.001355, 3.306344], [11.57243, 1.650182, 4.945865], [9.921666, 0.001355, 6.614953], [11.57243, 1.650182, 8.28404], [9.919466, 0.001355, 9.923562], [11.546457, 1.676156, 11.550552], [9.919466, 3.303146, 0.004553], [11.57243, 4.942668, 1.65338], [9.911474, 3.311139, 3.314336], [11.569214, 4.963279, 4.966477], [9.922206, 3.300407, 6.614953], [11.569214, 4.963279, 8.263429], [9.911474, 3.311139, 9.915569], [11.57243, 4.942668, 11.576526], [9.921666, 6.611755, 0.004553], [11.57243, 8.280843, 1.65338], [9.922206, 6.611755, 3.303604], [11.569214, 8.260232, 4.966477], [9.913309, 6.611755, 6.614953], [11.569214, 8.260232, 8.263429], [9.922206, 6.611755, 9.926301], [11.57243, 8.280843, 11.576526], [9.919466, 9.920364, 0.004553], [11.546457, 11.547355, 1.679353], [9.911474, 9.912372, 3.314336], [11.57243, 11.573329, 4.945865], [9.922206, 9.923104, 6.614953], [11.57243, 11.573329, 8.28404], [9.911474, 9.912372, 9.915569], [11.546457, 11.547355, 11.550552]]}, "relaxed_by_dft_angstrom": {"symbols": ["Au", "Ta", "Ta", "Ta", "Ta", "Ta", "Ta", "Ta", "Ta", "Ta", "Ta", "Ta", "Ta", "Ta", "Ta", "Ta", "Ta", "Ta", "Ta", "Ta", "Ta", "Ta", "Ta", "Ta", "Ta", "Ta", "Ta", "Ta", "Ta", "Ta", "Ta", "Ta", "Ta", "Ta", "Ta", "Ta", "Ta", "Ta", "Ta", "Ta", "Ta", "Ta", "Ta", "Ta", "Ta", "Ta", "Ta", "Ta", "Ta", "Ta", "Ta", "Ta", "Ta", "Ta", "Ta", "Ta", "Ta", "Ta", "Ta", "Ta", "Ta", "Ta", "Ta", "Ta", "Ta", "Ta", "Ta", "Ta", "Ta", "Ta", "Ta", "Ta", "Ta", "Ta", "Ta", "Ta", "Ta", "Ta", "Ta", "Ta", "Ta", "Ta", "Ta", "Ta", "Ta", "Ta", "Ta", "Ta", "Ta", "Ta", "Ta", "Ta", "Ta", "Ta", "Ta", "Ta", "Ta", "Ta", "Ta", "Ta", "Ta", "Ta", "Ta", "Ta", "Ta", "Ta", "Ta", "Ta", "Ta", "Ta", "Ta", "Ta", "Ta", "Ta", "Ta", "Ta", "Ta", "Ta", "Ta", "Ta", "Ta", "Ta", "Ta", "Ta", "Ta", "Ta", "Ta", "Ta"], "cell": [[13.2208, 0.0, 0.0], [0.0, 13.2208, 0.0], [0.0, 0.0, 13.2208]], "positions": [[0.000457, 0.001355, 0.004553], [1.674997, 1.675895, 1.679092], [0.000457, 0.001355, 3.32607], [1.648037, 1.648935, 4.952205], [0.000457, 0.001355, 6.614953], [1.648037, 1.648935, 8.277701], [0.000457, 0.001355, 9.903836], [1.674997, 1.675895, 11.550813], [0.000457, 3.322872, 0.004553], [1.648037, 4.949007, 1.652133], [0.000457, 3.297658, 3.300855], [1.652304, 4.959216, 4.962413], [0.000457, 3.305428, 6.614953], [1.652304, 4.959216, 8.267493], [0.000457, 3.297658, 9.92905], [1.648037, 4.949007, 11.577773], [0.000457, 6.611755, 0.004553], [1.648037, 8.274503, 1.652133], [0.000457, 6.611755, 3.308625], [1.652304, 8.264295, 4.962413], [0.000457, 6.611755, 6.614953], [1.652304, 8.264295, 8.267493], [0.000457, 6.611755, 9.92128], [1.648037, 8.274503, 11.577773], [0.000457, 9.900638, 0.004553], [1.674997, 11.547616, 1.679092], [0.000457, 9.925853, 3.300855], [1.648037, 11.574575, 4.952205], [0.000457, 9.918083, 6.614953], [1.648037, 11.574575, 8.277701], [0.000457, 9.925853, 9.92905], [1.674997, 11.547616, 11.550813], [3.321974, 0.001355, 0.004553], [4.948109, 1.648935, 1.652133], [3.29676, 0.001355, 3.300855], [4.958318, 1.653202, 4.962413], [3.30453, 0.001355, 6.614953], [4.958318, 1.653202, 8.267493], [3.29676, 0.001355, 9.92905], [4.948109, 1.648935, 11.577773], [3.29676, 3.297658, 0.004553], [4.958318, 4.959216, 1.656399], [3.309084, 3.309983, 3.31318], [4.959354, 4.960252, 4.963449], [3.299458, 3.300356, 6.614953], [4.959354, 4.960252, 8.266456], [3.309084, 3.309983, 9.916726], [4.958318, 4.959216, 11.573506], [3.30453, 6.611755, 0.004553], [4.958318, 8.264295, 1.656399], [3.299458, 6.611755, 3.303553], [4.959354, 8.263259, 4.963449], [3.306254, 6.611755, 6.614953], [4.959354, 8.263259, 8.266456], [3.299458, 6.611755, 9.926352], [4.958318, 8.264295, 11.573506], [3.29676, 9.925853, 0.004553], [4.948109, 11.574575, 1.652133], [3.309084, 9.913528, 3.31318], [4.958318, 11.570309, 4.962413], [3.299458, 9.923155, 6.614953], [4.958318, 11.570309, 8.267493], [3.309084, 9.913528, 9.916726], [4.948109, 11.574575, 11.577773], [6.610857, 0.001355, 0.004553], [8.273605, 1.648935, 1.652133], [6.610857, 0.001355, 3.308625], [8.263397, 1.653202, 4.962413], [6.610857, 0.001355, 6.614953], [8.263397, 1.653202, 8.267493], [6.610857, 0.001355, 9.92128], [8.273605, 1.648935, 11.577773], [6.610857, 3.305428, 0.004553], [8.263397, 4.959216, 1.656399], [6.610857, 3.300356, 3.303553], [8.262361, 4.960252, 4.963449], [6.610857, 3.307152, 6.614953], [8.262361, 4.960252, 8.266456], [6.610857, 3.300356, 9.926352], [8.263397, 4.959216, 11.573506], [6.610857, 6.611755, 0.004553], [8.263397, 8.264295, 1.656399], [6.610857, 6.611755, 3.310349], [8.262361, 8.263259, 4.963449], [6.610857, 6.611755, 6.614953], [8.262361, 8.263259, 8.266456], [6.610857, 6.611755, 9.919556], [8.263397, 8.264295, 11.573506], [6.610857, 9.918083, 0.004553], [8.273605, 11.574575, 1.652133], [6.610857, 9.923155, 3.303553], [8.263397, 11.570309, 4.962413], [6.610857, 9.916359, 6.614953], [8.263397, 11.570309, 8.267493], [6.610857, 9.923155, 9.926352], [8.273605, 11.574575, 11.577773], [9.89974, 0.001355, 0.004553], [11.546718, 1.675895, 1.679092], [9.924955, 0.001355, 3.300855], [11.573677, 1.648935, 4.952205], [9.917185, 0.001355, 6.614953], [11.573677, 1.648935, 8.277701], [9.924955, 0.001355, 9.92905], [11.546718, 1.675895, 11.550813], [9.924955, 3.297658, 0.004553], [11.573677, 4.949007, 1.652133], [9.91263, 3.309983, 3.31318], [11.569411, 4.959216, 4.962413], [9.922257, 3.300356, 6.614953], [11.569411, 4.959216, 8.267493], [9.91263, 3.309983, 9.916726], [11.573677, 4.949007, 11.577773], [9.917185, 6.611755, 0.004553], [11.573677, 8.274503, 1.652133], [9.922257, 6.611755, 3.303553], [11.569411, 8.264295, 4.962413], [9.915461, 6.611755, 6.614953], [11.569411, 8.264295, 8.267493], [9.922257, 6.611755, 9.926352], [11.573677, 8.274503, 11.577773], [9.924955, 9.925853, 0.004553], [11.546718, 11.547616, 1.679092], [9.91263, 9.913528, 3.31318], [11.573677, 11.574575, 4.952205], [9.922257, 9.923155, 6.614953], [11.573677, 11.574575, 8.277701], [9.91263, 9.913528, 9.916726], [11.546718, 11.547616, 11.550813]]}}, {"cell": "clean Σ11(332) tilt boundary", "k_mesh": [4, 6, 1], "energy_eV": -795537.3763485311, "stress_GPa": [[-1.1712, 0.0, -0.0], [0.0, -0.2354, -0.0], [-0.0, -0.0, 0.5971]], "total_site_moment_bohr_magnetons": 0.0, "start_made_by": "relaxation in the learned potential PET-OMat", "start_angstrom": {"symbols": ["Ta", "Ta", "Ta", "Ta", "Ta", "Ta", "Ta", "Ta", "Ta", "Ta", "Ta", "Ta", "Ta", "Ta", "Ta", "Ta", "Ta", "Ta", "Ta", "Ta", "Ta", "Ta", "Ta", "Ta", "Ta", "Ta", "Ta", "Ta", "Ta", "Ta", "Ta", "Ta", "Ta", "Ta", "Ta", "Ta", "Ta", "Ta", "Ta", "Ta", "Ta", "Ta", "Ta", "Ta", "Ta", "Ta", "Ta", "Ta", "Ta", "Ta", "Ta", "Ta", "Ta", "Ta", "Ta", "Ta", "Ta", "Ta", "Ta", "Ta", "Ta", "Ta", "Ta", "Ta", "Ta", "Ta", "Ta", "Ta", "Ta", "Ta", "Ta", "Ta", "Ta", "Ta", "Ta", "Ta", "Ta", "Ta", "Ta", "Ta"], "cell": [[9.348517, -0.0, 0.0], [0.0, 5.481054, 0.0], [0.0, 0.0, 28.438871]], "positions": [[5.85317, 3.288017, 21.998238], [8.190299, 1.697845, 22.157247], [5.85317, 0.303761, 23.309575], [8.190299, 4.204985, 23.75922], [5.85317, 2.772866, 24.645534], [8.190299, 1.244891, 25.220324], [5.85317, 5.255271, 26.006333], [8.190299, 3.755041, 26.669525], [5.85317, 2.259734, 27.398179], [8.190299, 0.774273, 28.089296], [1.178911, 4.753083, 0.368578], [3.51604, 3.267622, 1.059695], [1.178911, 1.772315, 1.788349], [3.51604, 0.272085, 2.45154], [1.178911, 4.282465, 3.23755], [3.51604, 2.75449, 3.81234], [1.178911, 1.322371, 4.698653], [3.51604, 5.223596, 5.148298], [1.178911, 3.829511, 6.300626], [3.51604, 2.239339, 6.459635], [5.85317, 0.54749, 20.679071], [3.51604, 4.438372, 20.520062], [5.85317, 3.044288, 19.367734], [3.51604, 1.464458, 18.918089], [5.85317, 0.032339, 18.031776], [3.51604, 3.985418, 17.456985], [5.85317, 2.514744, 16.670976], [3.51604, 1.014514, 16.007784], [5.85317, 5.000261, 15.27913], [3.51604, 3.5148, 14.588013], [5.85317, 2.012556, 13.86986], [3.51604, 0.527095, 13.178743], [5.85317, 4.512842, 12.450089], [3.51604, 3.012612, 11.786898], [5.85317, 1.541938, 11.000888], [3.51604, 5.495017, 10.426098], [5.85317, 4.062898, 9.539785], [3.51604, 2.483068, 9.09014], [5.85317, 1.088984, 7.937812], [3.51604, 4.979866, 7.778803], [1.178911, 3.288017, 21.998238], [3.51604, 1.697845, 22.157247], [1.178911, 0.303761, 23.309575], [3.51604, 4.204985, 23.75922], [1.178911, 2.772866, 24.645534], [3.51604, 1.244891, 25.220324], [1.178911, 5.255271, 26.006333], [3.51604, 3.755041, 26.669525], [1.178911, 2.259734, 27.398179], [3.51604, 0.774273, 28.089296], [5.85317, 4.753083, 0.368578], [8.190299, 3.267622, 1.059695], [5.85317, 1.772315, 1.788349], [8.190299, 0.272085, 2.45154], [5.85317, 4.282465, 3.23755], [8.190299, 2.75449, 3.81234], [5.85317, 1.322371, 4.698653], [8.190299, 5.223596, 5.148298], [5.85317, 3.829511, 6.300626], [8.190299, 2.239339, 6.459635], [1.178911, 0.54749, 20.679071], [8.190299, 4.438372, 20.520062], [1.178911, 3.044288, 19.367734], [8.190299, 1.464458, 18.918089], [1.178911, 0.032339, 18.031776], [8.190299, 3.985418, 17.456985], [1.178911, 2.514744, 16.670976], [8.190299, 1.014514, 16.007784], [1.178911, 5.000261, 15.27913], [8.190299, 3.5148, 14.588013], [1.178911, 2.012556, 13.86986], [8.190299, 0.527095, 13.178743], [1.178911, 4.512842, 12.450089], [8.190299, 3.012612, 11.786898], [1.178911, 1.541938, 11.000888], [8.190299, 5.495017, 10.426098], [1.178911, 4.062898, 9.539785], [8.190299, 2.483068, 9.09014], [1.178911, 1.088984, 7.937812], [8.190299, 4.979866, 7.778803]]}, "relaxed_by_dft_angstrom": {"symbols": ["Ta", "Ta", "Ta", "Ta", "Ta", "Ta", "Ta", "Ta", "Ta", "Ta", "Ta", "Ta", "Ta", "Ta", "Ta", "Ta", "Ta", "Ta", "Ta", "Ta", "Ta", "Ta", "Ta", "Ta", "Ta", "Ta", "Ta", "Ta", "Ta", "Ta", "Ta", "Ta", "Ta", "Ta", "Ta", "Ta", "Ta", "Ta", "Ta", "Ta", "Ta", "Ta", "Ta", "Ta", "Ta", "Ta", "Ta", "Ta", "Ta", "Ta", "Ta", "Ta", "Ta", "Ta", "Ta", "Ta", "Ta", "Ta", "Ta", "Ta", "Ta", "Ta", "Ta", "Ta", "Ta", "Ta", "Ta", "Ta", "Ta", "Ta", "Ta", "Ta", "Ta", "Ta", "Ta", "Ta", "Ta", "Ta", "Ta", "Ta"], "cell": [[9.348517, 0.0, 0.0], [0.0, 5.481054, 0.0], [0.0, 0.0, 28.438871]], "positions": [[5.85317, 3.276907, 22.007312], [8.190299, 1.690925, 22.125969], [5.85317, 0.286751, 23.280063], [8.190299, 4.209502, 23.778379], [5.85317, 2.76092, 24.634595], [8.190299, 1.24872, 25.24678], [5.85317, 5.25203, 25.992654], [8.190299, 3.761861, 26.69059], [5.85317, 2.259478, 27.392755], [8.190299, 0.776285, 28.102519], [1.178911, 4.751072, 0.355355], [3.51604, 3.267878, 1.065118], [1.178911, 1.765496, 1.767283], [3.51604, 0.275326, 2.46522], [1.178911, 4.278636, 3.211094], [3.51604, 2.766436, 3.823278], [1.178911, 1.317854, 4.679494], [3.51604, 5.240605, 5.17781], [1.178911, 3.836431, 6.331905], [3.51604, 2.250449, 6.450561], [5.85317, 0.53638, 20.669997], [3.51604, 4.431452, 20.55134], [5.85317, 3.027278, 19.397246], [3.51604, 1.468975, 18.89893], [5.85317, 0.020393, 18.042714], [3.51604, 3.989247, 17.430529], [5.85317, 2.511503, 16.684655], [3.51604, 1.021334, 15.986719], [5.85317, 5.000005, 15.284554], [3.51604, 3.516812, 14.57479], [5.85317, 2.010545, 13.883083], [3.51604, 0.527351, 13.17332], [5.85317, 4.506023, 12.471155], [3.51604, 3.015853, 11.773218], [5.85317, 1.538109, 11.027344], [3.51604, 5.506963, 10.41516], [5.85317, 4.058381, 9.558944], [3.51604, 2.500078, 9.060628], [5.85317, 1.095904, 7.906533], [3.51604, 4.990976, 7.787877], [1.178911, 3.276907, 22.007312], [3.51604, 1.690925, 22.125969], [1.178911, 0.286751, 23.280063], [3.51604, 4.209502, 23.778379], [1.178911, 2.76092, 24.634595], [3.51604, 1.24872, 25.24678], [1.178911, 5.25203, 25.992654], [3.51604, 3.761861, 26.69059], [1.178911, 2.259478, 27.392755], [3.51604, 0.776285, 28.102519], [5.85317, 4.751072, 0.355355], [8.190299, 3.267878, 1.065118], [5.85317, 1.765496, 1.767283], [8.190299, 0.275326, 2.46522], [5.85317, 4.278636, 3.211094], [8.190299, 2.766436, 3.823278], [5.85317, 1.317854, 4.679494], [8.190299, 5.240605, 5.17781], [5.85317, 3.836431, 6.331905], [8.190299, 2.250449, 6.450561], [1.178911, 0.53638, 20.669997], [8.190299, 4.431452, 20.55134], [1.178911, 3.027278, 19.397246], [8.190299, 1.468975, 18.89893], [1.178911, 0.020393, 18.042714], [8.190299, 3.989247, 17.430529], [1.178911, 2.511503, 16.684655], [8.190299, 1.021334, 15.986719], [1.178911, 5.000005, 15.284554], [8.190299, 3.516812, 14.57479], [1.178911, 2.010545, 13.883083], [8.190299, 0.527351, 13.17332], [1.178911, 4.506023, 12.471155], [8.190299, 3.015853, 11.773218], [1.178911, 1.538109, 11.027344], [8.190299, 5.506963, 10.41516], [1.178911, 4.058381, 9.558944], [8.190299, 2.500078, 9.060628], [1.178911, 1.095904, 7.906533], [8.190299, 4.990976, 7.787877]]}}, {"cell": "Σ11(332) tilt boundary with one Au", "site": "in place of one Ta, 0.1 Å from site 1, with like sites only 3.05 Å apart, 12 neighbours at 2.70–3.24 Å and the next at 4.39", "energy_from_the_grain_eV": -0.231, "k_mesh": [4, 6, 1], "energy_eV": -798757.3274882899, "stress_GPa": [[-0.8717, -0.0, -0.0], [-0.0, 0.2228, -0.23], [-0.0, -0.23, 0.8037]], "total_site_moment_bohr_magnetons": 0.0, "start_made_by": "relaxation in the learned potential PET-OMat", "start_angstrom": {"symbols": ["Ta", "Ta", "Ta", "Ta", "Ta", "Ta", "Ta", "Ta", "Ta", "Ta", "Ta", "Ta", "Ta", "Ta", "Ta", "Ta", "Ta", "Ta", "Ta", "Ta", "Ta", "Ta", "Ta", "Ta", "Ta", "Ta", "Ta", "Ta", "Ta", "Ta", "Ta", "Ta", "Ta", "Ta", "Ta", "Ta", "Ta", "Ta", "Ta", "Ta", "Ta", "Ta", "Ta", "Ta", "Ta", "Ta", "Ta", "Ta", "Ta", "Ta", "Ta", "Ta", "Ta", "Ta", "Ta", "Ta", "Ta", "Ta", "Ta", "Au", "Ta", "Ta", "Ta", "Ta", "Ta", "Ta", "Ta", "Ta", "Ta", "Ta", "Ta", "Ta", "Ta", "Ta", "Ta", "Ta", "Ta", "Ta", "Ta", "Ta"], "cell": [[9.348517, 0.0, 0.0], [0.0, 5.481054, 0.0], [0.0, 0.0, 28.438871]], "positions": [[5.855583, 3.22249, 21.982266], [8.193998, 1.633811, 22.199572], [5.856538, 0.211907, 23.255186], [8.193998, 4.147584, 23.802266], [5.855292, 2.685799, 24.622251], [8.193998, 1.184722, 25.2641], [5.856723, 5.177582, 25.987394], [8.193998, 3.691853, 26.697729], [5.854339, 2.182638, 27.398578], [8.193998, 0.697711, 28.102952], [1.189357, 4.678905, 0.360397], [3.51974, 3.183142, 1.072835], [1.173738, 1.692093, 1.792127], [3.51974, 0.190556, 2.460631], [1.16937, 4.194516, 3.244711], [3.51974, 2.674043, 3.821981], [1.18577, 1.221311, 4.724227], [3.51974, 5.176634, 5.161754], [1.160414, 3.822798, 6.417084], [3.51974, 2.272184, 6.426344], [5.856455, 0.580279, 20.642809], [3.51974, 4.47317, 20.622303], [5.857794, 3.109055, 19.372349], [3.51974, 1.540641, 18.928844], [5.856489, 0.101216, 18.024648], [3.51974, 4.056815, 17.442309], [5.856239, 2.589264, 16.673418], [3.51974, 1.094129, 15.990959], [5.85827, 5.078821, 15.280854], [3.51974, 3.594946, 14.573188], [5.856255, 2.088636, 13.88084], [3.51974, 0.607645, 13.166316], [5.853917, 4.589461, 12.477813], [3.51974, 3.100573, 11.760628], [5.871218, 1.619542, 11.035749], [3.51974, 5.598878, 10.397316], [5.873919, 4.126669, 9.571587], [3.51974, 2.591031, 9.025912], [5.852376, 1.165666, 8.006887], [3.51974, 5.088299, 7.755228], [1.183897, 3.22249, 21.982266], [3.51974, 1.6312, 22.20471], [1.182941, 0.211907, 23.255186], [3.51974, 4.147882, 23.803682], [1.184188, 2.685799, 24.622251], [3.51974, 1.1842, 25.268992], [1.182756, 5.177582, 25.987394], [3.51974, 3.692237, 26.702415], [1.185141, 2.182638, 27.398578], [3.51974, 0.698378, 28.114897], [5.850123, 4.678905, 0.360397], [8.193998, 3.185787, 1.04316], [5.865742, 1.692093, 1.792127], [8.193998, 0.183747, 2.4682], [5.87011, 4.194516, 3.244711], [8.193998, 2.664794, 3.757607], [5.85371, 1.221311, 4.724227], [8.193998, 5.102461, 5.128077], [5.879065, 3.822798, 6.417084], [8.193998, 2.140704, 6.397681], [1.183025, 0.580279, 20.642809], [8.193998, 4.47328, 20.622936], [1.181686, 3.109055, 19.372349], [8.193998, 1.538845, 18.927158], [1.182991, 0.101216, 18.024648], [8.193998, 4.056878, 17.441523], [1.183241, 2.589264, 16.673418], [8.193998, 1.09544, 15.991792], [1.18121, 5.078821, 15.280854], [8.193998, 3.59576, 14.571825], [1.183225, 2.088636, 13.88084], [8.193998, 0.610532, 13.167603], [1.185563, 4.589461, 12.477813], [8.193998, 3.107508, 11.771571], [1.168261, 1.619542, 11.035749], [8.193998, 5.6007, 10.362303], [1.165561, 4.126669, 9.571587], [8.193998, 2.601122, 9.041625], [1.187104, 1.165666, 8.006887], [8.193998, 5.051241, 7.743425]]}, "relaxed_by_dft_angstrom": {"symbols": ["Ta", "Ta", "Ta", "Ta", "Ta", "Ta", "Ta", "Ta", "Ta", "Ta", "Ta", "Ta", "Ta", "Ta", "Ta", "Ta", "Ta", "Ta", "Ta", "Ta", "Ta", "Ta", "Ta", "Ta", "Ta", "Ta", "Ta", "Ta", "Ta", "Ta", "Ta", "Ta", "Ta", "Ta", "Ta", "Ta", "Ta", "Ta", "Ta", "Ta", "Ta", "Ta", "Ta", "Ta", "Ta", "Ta", "Ta", "Ta", "Ta", "Ta", "Ta", "Ta", "Ta", "Ta", "Ta", "Ta", "Ta", "Ta", "Ta", "Au", "Ta", "Ta", "Ta", "Ta", "Ta", "Ta", "Ta", "Ta", "Ta", "Ta", "Ta", "Ta", "Ta", "Ta", "Ta", "Ta", "Ta", "Ta", "Ta", "Ta"], "cell": [[9.348517, 0.0, 0.0], [0.0, 5.481054, 0.0], [0.0, 0.0, 28.438871]], "positions": [[5.854716, 3.248465, 21.991158], [8.193998, 1.664384, 22.172649], [5.854772, 0.24012, 23.269587], [8.193998, 4.163015, 23.799938], [5.854132, 2.709172, 24.628072], [8.193998, 1.200917, 25.250807], [5.855519, 5.195545, 25.992694], [8.193998, 3.708774, 26.689135], [5.852205, 2.201933, 27.401149], [8.193998, 0.710765, 28.089097], [1.186169, 4.690772, 0.361936], [3.51974, 3.200807, 1.086319], [1.179904, 1.702789, 1.797586], [3.51974, 0.19746, 2.472347], [1.171766, 4.195267, 3.249264], [3.51974, 2.67055, 3.83081], [1.180153, 1.218815, 4.741949], [3.51974, 5.192659, 5.153054], [1.133566, 3.82071, 6.387463], [3.51974, 2.335904, 6.449792], [5.856814, 0.559673, 20.659592], [3.51974, 4.454256, 20.586215], [5.859404, 3.074994, 19.380202], [3.51974, 1.513291, 18.917637], [5.855008, 0.075089, 18.035256], [3.51974, 4.043043, 17.434496], [5.855888, 2.572574, 16.679573], [3.51974, 1.087881, 15.989297], [5.857784, 5.070362, 15.283342], [3.51974, 3.592275, 14.572939], [5.857988, 2.09113, 13.875679], [3.51974, 0.606354, 13.16137], [5.858386, 4.587863, 12.4673], [3.51974, 3.095499, 11.768917], [5.863595, 1.611218, 11.023131], [3.51974, 5.575457, 10.397351], [5.8687, 4.114329, 9.563788], [3.51974, 2.56828, 9.057968], [5.865952, 1.156138, 8.028049], [3.51974, 5.110174, 7.753959], [1.184764, 3.248465, 21.991158], [3.51974, 1.659202, 22.183313], [1.184707, 0.24012, 23.269587], [3.51974, 4.166825, 23.803528], [1.185348, 2.709172, 24.628072], [3.51974, 1.203405, 25.265616], [1.18396, 5.195545, 25.992694], [3.51974, 3.709668, 26.703166], [1.187275, 2.201933, 27.401149], [3.51974, 0.715944, 28.122076], [5.853311, 4.690772, 0.361936], [8.193998, 3.196865, 1.038921], [5.859575, 1.702789, 1.797586], [8.193998, 0.190801, 2.454132], [5.867714, 4.195267, 3.249264], [8.193998, 2.653136, 3.749921], [5.859327, 1.218815, 4.741949], [8.193998, 5.078638, 5.090089], [5.905914, 3.82071, 6.387463], [8.193998, 2.119415, 6.399676], [1.182666, 0.559673, 20.659592], [8.193998, 4.453293, 20.590718], [1.180075, 3.074994, 19.380202], [8.193998, 1.50873, 18.91752], [1.184471, 0.075089, 18.035256], [8.193998, 4.037887, 17.43555], [1.183592, 2.572574, 16.679573], [8.193998, 1.085995, 15.995204], [1.181695, 5.070362, 15.283342], [8.193998, 3.596109, 14.577645], [1.181492, 2.09113, 13.875679], [8.193998, 0.606086, 13.169418], [1.181094, 4.587863, 12.4673], [8.193998, 3.097887, 11.779068], [1.175885, 1.611218, 11.023131], [8.193998, 5.58866, 10.36517], [1.170779, 4.114329, 9.563788], [8.193998, 2.577163, 9.059128], [1.173528, 1.156138, 8.028049], [8.193998, 5.026999, 7.739203]]}}, {"cell": "Σ11(332) tilt boundary with one Au", "site": "in place of one Ta, 0.2 Å from site 4, 14 neighbours at 2.87–3.55 Å and the next at 4.21", "energy_from_the_grain_eV": 0.315, "k_mesh": [4, 6, 1], "energy_eV": -798756.7820229952, "stress_GPa": [[-0.9824, -0.0, -0.0], [-0.0, 0.0637, 0.2567], [-0.0, 0.2567, 0.5568]], "total_site_moment_bohr_magnetons": 0.0, "start_made_by": "relaxation in the learned potential PET-OMat", "start_angstrom": {"symbols": ["Ta", "Ta", "Ta", "Au", "Ta", "Ta", "Ta", "Ta", "Ta", "Ta", "Ta", "Ta", "Ta", "Ta", "Ta", "Ta", "Ta", "Ta", "Ta", "Ta", "Ta", "Ta", "Ta", "Ta", "Ta", "Ta", "Ta", "Ta", "Ta", "Ta", "Ta", "Ta", "Ta", "Ta", "Ta", "Ta", "Ta", "Ta", "Ta", "Ta", "Ta", "Ta", "Ta", "Ta", "Ta", "Ta", "Ta", "Ta", "Ta", "Ta", "Ta", "Ta", "Ta", "Ta", "Ta", "Ta", "Ta", "Ta", "Ta", "Ta", "Ta", "Ta", "Ta", "Ta", "Ta", "Ta", "Ta", "Ta", "Ta", "Ta", "Ta", "Ta", "Ta", "Ta", "Ta", "Ta", "Ta", "Ta", "Ta", "Ta"], "cell": [[9.348517, 0.0, 0.0], [0.0, 5.481054, 0.0], [0.0, 0.0, 28.438871]], "positions": [[5.96823, 3.317496, 22.09744], [8.193998, 1.576616, 21.749129], [5.94403, 0.534175, 23.383048], [8.193998, 4.306967, 23.856347], [5.772834, 2.98576, 24.717527], [8.193998, 1.484001, 25.240201], [5.84544, 5.490304, 26.048144], [8.193998, 3.986722, 26.734687], [5.86558, 2.484228, 27.405919], [8.193998, 0.999125, 28.10777], [1.182582, 4.968254, 0.360279], [3.51974, 3.488279, 1.077526], [1.189699, 1.981642, 1.77085], [3.51974, 0.506763, 2.494374], [1.182865, 4.491912, 3.184041], [3.51974, 3.006129, 3.882113], [1.182681, 1.523484, 4.645049], [3.51974, 5.49613, 5.262601], [1.183108, 4.059039, 6.157532], [3.51974, 2.481803, 6.558314], [5.773111, 0.354469, 20.784395], [3.51974, 4.188052, 20.392198], [5.868039, 2.79776, 19.492227], [3.51974, 1.274168, 18.87446], [5.854812, -0.212274, 18.10092], [3.51974, 3.780589, 17.409607], [5.849608, 2.282693, 16.716607], [3.51974, 0.800502, 15.994432], [5.854887, 4.774281, 15.300761], [3.51974, 3.288288, 14.590576], [5.855828, 1.788465, 13.888665], [3.51974, 0.290642, 13.204433], [5.855835, 4.290665, 12.449265], [3.51974, 2.774019, 11.833178], [5.856687, 1.331757, 10.994109], [3.51974, 5.250111, 10.500181], [5.856862, 3.835312, 9.390658], [3.51974, 2.266264, 9.169424], [5.856675, 1.089529, 7.703224], [3.51974, 4.985091, 7.890585], [1.071249, 3.317496, 22.09744], [3.51974, 1.799588, 22.105389], [1.09545, 0.534175, 23.383048], [3.51974, 4.494603, 23.518658], [1.266646, 2.98576, 24.717527], [3.51974, 1.407673, 25.229701], [1.194039, 5.490304, 26.048144], [3.51974, 3.959074, 26.64903], [1.173899, 2.484228, 27.405919], [3.51974, 0.987742, 28.124247], [5.856897, 4.968254, 0.360279], [8.193998, 3.494423, 1.090627], [5.84978, 1.981642, 1.77085], [8.193998, 0.513339, 2.497955], [5.856614, 4.491912, 3.184041], [8.193998, 3.00701, 3.885527], [5.856798, 1.523484, 4.645049], [8.193998, 5.497131, 5.263114], [5.856372, 4.059039, 6.157532], [8.193998, 2.482695, 6.560007], [1.266368, 0.354469, 20.784395], [8.193998, 4.285326, 20.38171], [1.17144, 2.79776, 19.492227], [8.193998, 1.281557, 18.824715], [1.184667, -0.212274, 18.10092], [8.193998, 3.790343, 17.400749], [1.189871, 2.282693, 16.716607], [8.193998, 0.808529, 15.986281], [1.184593, 4.774281, 15.300761], [8.193998, 3.291601, 14.587595], [1.183651, 1.788465, 13.888665], [8.193998, 0.291442, 13.203063], [1.183645, 4.290665, 12.449265], [8.193998, 2.775309, 11.83379], [1.182792, 1.331757, 10.994109], [8.193998, 5.250412, 10.499957], [1.182618, 3.835312, 9.390658], [8.193998, 2.266347, 9.170516], [1.182804, 1.089529, 7.703224], [8.193998, 4.986003, 7.890645]]}, "relaxed_by_dft_angstrom": {"symbols": ["Ta", "Ta", "Ta", "Au", "Ta", "Ta", "Ta", "Ta", "Ta", "Ta", "Ta", "Ta", "Ta", "Ta", "Ta", "Ta", "Ta", "Ta", "Ta", "Ta", "Ta", "Ta", "Ta", "Ta", "Ta", "Ta", "Ta", "Ta", "Ta", "Ta", "Ta", "Ta", "Ta", "Ta", "Ta", "Ta", "Ta", "Ta", "Ta", "Ta", "Ta", "Ta", "Ta", "Ta", "Ta", "Ta", "Ta", "Ta", "Ta", "Ta", "Ta", "Ta", "Ta", "Ta", "Ta", "Ta", "Ta", "Ta", "Ta", "Ta", "Ta", "Ta", "Ta", "Ta", "Ta", "Ta", "Ta", "Ta", "Ta", "Ta", "Ta", "Ta", "Ta", "Ta", "Ta", "Ta", "Ta", "Ta", "Ta", "Ta"], "cell": [[9.348517, 0.0, 0.0], [0.0, 5.481054, 0.0], [0.0, 0.0, 28.438871]], "positions": [[5.97302, 3.303805, 22.098189], [8.193998, 1.554719, 21.823596], [5.913436, 0.517032, 23.391733], [8.193998, 4.334361, 23.901139], [5.77228, 2.953262, 24.712088], [8.193998, 1.480455, 25.236836], [5.834629, 5.463914, 26.03888], [8.193998, 3.953017, 26.74279], [5.863887, 2.468628, 27.405603], [8.193998, 0.986989, 28.108488], [1.184518, 4.962796, 0.368202], [3.51974, 3.489542, 1.087341], [1.189223, 1.982557, 1.782392], [3.51974, 0.503877, 2.488652], [1.18302, 4.484538, 3.19147], [3.51974, 2.995826, 3.886999], [1.181905, 1.521647, 4.639041], [3.51974, 5.489661, 5.244579], [1.182912, 4.045804, 6.10838], [3.51974, 2.490443, 6.595663], [5.778809, 0.355658, 20.794176], [3.51974, 4.210317, 20.343295], [5.859267, 2.820929, 19.474849], [3.51974, 1.298517, 18.849793], [5.852758, -0.187376, 18.092449], [3.51974, 3.801957, 17.4121], [5.85221, 2.298628, 16.708964], [3.51974, 0.806299, 15.99302], [5.857929, 4.786262, 15.302788], [3.51974, 3.300005, 14.59601], [5.857539, 1.797628, 13.894109], [3.51974, 0.30301, 13.194058], [5.857506, 4.303141, 12.453263], [3.51974, 2.789052, 11.835677], [5.857127, 1.336376, 10.987431], [3.51974, 5.258231, 10.480613], [5.856533, 3.847681, 9.343038], [3.51974, 2.258716, 9.205343], [5.856901, 1.090538, 7.760363], [3.51974, 4.986902, 7.871942], [1.06646, 3.303805, 22.098189], [3.51974, 1.78607, 22.069779], [1.126044, 0.517032, 23.391733], [3.51974, 4.440512, 23.517494], [1.267199, 2.953262, 24.712088], [3.51974, 1.382082, 25.231338], [1.204851, 5.463914, 26.03888], [3.51974, 3.953885, 26.642883], [1.175593, 2.468628, 27.405603], [3.51974, 0.99133, 28.12895], [5.854962, 4.962796, 0.368202], [8.193998, 3.487778, 1.102696], [5.850256, 1.982557, 1.782392], [8.193998, 0.503177, 2.491201], [5.856459, 4.484538, 3.19147], [8.193998, 2.997061, 3.887923], [5.857574, 1.521647, 4.639041], [8.193998, 5.491044, 5.246031], [5.856567, 4.045804, 6.10838], [8.193998, 2.484428, 6.59823], [1.260671, 0.355658, 20.794176], [8.193998, 4.298527, 20.350829], [1.180212, 2.820929, 19.474849], [8.193998, 1.292665, 18.841137], [1.186721, -0.187376, 18.092449], [8.193998, 3.808527, 17.420067], [1.187269, 2.298628, 16.708964], [8.193998, 0.816939, 15.999114], [1.181551, 4.786262, 15.302788], [8.193998, 3.300274, 14.597593], [1.18194, 1.797628, 13.894109], [8.193998, 0.306097, 13.194814], [1.181973, 4.303141, 12.453263], [8.193998, 2.791378, 11.836414], [1.182352, 1.336376, 10.987431], [8.193998, 5.258457, 10.479179], [1.182946, 3.847681, 9.343038], [8.193998, 2.262775, 9.20801], [1.182579, 1.090538, 7.760363], [8.193998, 4.986513, 7.870299]]}}, {"cell": "clean Σ5(310) tilt boundary", "k_mesh": [3, 3, 2], "energy_eV": -1073966.1591123475, "stress_GPa": [[4.445, -0.6152, -0.0], [-0.6152, 2.4712, -0.0], [-0.0, -0.0, -0.3537]], "total_site_moment_bohr_magnetons": 0.0, "start_made_by": "relaxation in the learned potential PET-OMat", "start_angstrom": {"symbols": ["Ta", "Ta", "Ta", "Ta", "Ta", "Ta", "Ta", "Ta", "Ta", "Ta", "Ta", "Ta", "Ta", "Ta", "Ta", "Ta", "Ta", "Ta", "Ta", "Ta", "Ta", "Ta", "Ta", "Ta", "Ta", "Ta", "Ta", "Ta", "Ta", "Ta", "Ta", "Ta", "Ta", "Ta", "Ta", "Ta", "Ta", "Ta", "Ta", "Ta", "Ta", "Ta", "Ta", "Ta", "Ta", "Ta", "Ta", "Ta", "Ta", "Ta", "Ta", "Ta", "Ta", "Ta", "Ta", "Ta", "Ta", "Ta", "Ta", "Ta", "Ta", "Ta", "Ta", "Ta", "Ta", "Ta", "Ta", "Ta", "Ta", "Ta", "Ta", "Ta", "Ta", "Ta", "Ta", "Ta", "Ta", "Ta", "Ta", "Ta", "Ta", "Ta", "Ta", "Ta", "Ta", "Ta", "Ta", "Ta", "Ta", "Ta", "Ta", "Ta", "Ta", "Ta", "Ta", "Ta", "Ta", "Ta", "Ta", "Ta", "Ta", "Ta", "Ta", "Ta", "Ta", "Ta", "Ta", "Ta"], "cell": [[9.9156, 0.0, 0.0], [0.0, 10.45196, 0.0], [0.0, 0.0, 19.384134]], "positions": [[1.905677, 3.169323, 15.113275], [3.270764, 1.072866, 16.340495], [3.306898, 4.195458, 17.277204], [1.675744, 2.128927, 18.342843], [9.922451, 0.007897, 19.390489], [3.295758, 3.112848, 1.054], [1.664604, 1.046316, 2.11964], [1.700738, 4.168909, 3.056348], [3.065825, 2.072451, 4.283569], [1.079377, 0.556333, 13.975636], [4.097064, 3.685856, 12.748415], [2.480598, 1.582468, 11.811707], [2.502044, 4.741917, 10.746067], [0.833151, 2.620887, 9.698422], [2.469458, 0.499858, 8.650776], [2.490904, 3.659306, 7.585136], [0.874438, 1.555919, 6.648428], [3.892125, 4.685441, 5.421208], [3.558277, 8.395303, 15.113275], [4.923364, 6.298846, 16.340495], [4.959498, 9.421438, 17.277204], [3.328344, 7.354907, 18.342843], [1.659451, 5.233877, 19.390489], [4.948358, 8.338828, 1.054], [3.317204, 6.272296, 2.11964], [3.353338, 9.394889, 3.056348], [4.718425, 7.298431, 4.283569], [2.731977, 5.782313, 13.975636], [5.749664, 8.911836, 12.748415], [4.133198, 6.808448, 11.811707], [4.154644, 9.967897, 10.746067], [2.485751, 7.846867, 9.698422], [4.122058, 5.725838, 8.650776], [4.143504, 8.885286, 7.585136], [2.527038, 6.781899, 6.648428], [5.544725, 9.911421, 5.421208], [5.210877, 3.169323, 15.113275], [6.575964, 1.072866, 16.340495], [6.612098, 4.195458, 17.277204], [4.980944, 2.128927, 18.342843], [3.312051, 0.007897, 19.390489], [6.600958, 3.112848, 1.054], [4.969804, 1.046316, 2.11964], [5.005938, 4.168909, 3.056348], [6.371025, 2.072451, 4.283569], [4.384577, 0.556333, 13.975636], [7.402264, 3.685856, 12.748415], [5.785798, 1.582468, 11.811707], [5.807244, 4.741917, 10.746067], [4.138351, 2.620887, 9.698422], [5.774658, 0.499858, 8.650776], [5.796104, 3.659306, 7.585136], [4.179638, 1.555919, 6.648428], [7.197325, 4.685441, 5.421208], [6.863477, 8.395303, 15.113275], [8.228564, 6.298846, 16.340495], [8.264698, 9.421438, 17.277204], [6.633544, 7.354907, 18.342843], [4.964651, 5.233877, 19.390489], [8.253558, 8.338828, 1.054], [6.622404, 6.272296, 2.11964], [6.658538, 9.394889, 3.056348], [8.023625, 7.298431, 4.283569], [6.037177, 5.782313, 13.975636], [9.054864, 8.911836, 12.748415], [7.438398, 6.808448, 11.811707], [7.459844, 9.967897, 10.746067], [5.790951, 7.846867, 9.698422], [7.427258, 5.725838, 8.650776], [7.448704, 8.885286, 7.585136], [5.832238, 6.781899, 6.648428], [8.849925, 9.911421, 5.421208], [8.516077, 3.169323, 15.113275], [9.881164, 1.072866, 16.340495], [9.917298, 4.195458, 17.277204], [8.286144, 2.128927, 18.342843], [6.617251, 0.007897, 19.390489], [9.906158, 3.112848, 1.054], [8.275004, 1.046316, 2.11964], [8.311138, 4.168909, 3.056348], [9.676225, 2.072451, 4.283569], [7.689777, 0.556333, 13.975636], [0.791864, 3.685856, 12.748415], [9.090998, 1.582468, 11.811707], [9.112444, 4.741917, 10.746067], [7.443551, 2.620887, 9.698422], [9.079858, 0.499858, 8.650776], [9.101304, 3.659306, 7.585136], [7.484838, 1.555919, 6.648428], [0.586925, 4.685441, 5.421208], [0.253077, 8.395303, 15.113275], [1.618164, 6.298846, 16.340495], [1.654298, 9.421438, 17.277204], [0.023144, 7.354907, 18.342843], [8.269851, 5.233877, 19.390489], [1.643158, 8.338828, 1.054], [9.927604, 6.272296, 2.11964], [0.048138, 9.394889, 3.056348], [1.413225, 7.298431, 4.283569], [9.342377, 5.782313, 13.975636], [2.444464, 8.911836, 12.748415], [0.827998, 6.808448, 11.811707], [0.849444, 9.967897, 10.746067], [9.096151, 7.846867, 9.698422], [0.816858, 5.725838, 8.650776], [0.838304, 8.885286, 7.585136], [9.137438, 6.781899, 6.648428], [2.239525, 9.911421, 5.421208]]}, "relaxed_by_dft_angstrom": {"symbols": ["Ta", "Ta", "Ta", "Ta", "Ta", "Ta", "Ta", "Ta", "Ta", "Ta", "Ta", "Ta", "Ta", "Ta", "Ta", "Ta", "Ta", "Ta", "Ta", "Ta", "Ta", "Ta", "Ta", "Ta", "Ta", "Ta", "Ta", "Ta", "Ta", "Ta", "Ta", "Ta", "Ta", "Ta", "Ta", "Ta", "Ta", "Ta", "Ta", "Ta", "Ta", "Ta", "Ta", "Ta", "Ta", "Ta", "Ta", "Ta", "Ta", "Ta", "Ta", "Ta", "Ta", "Ta", "Ta", "Ta", "Ta", "Ta", "Ta", "Ta", "Ta", "Ta", "Ta", "Ta", "Ta", "Ta", "Ta", "Ta", "Ta", "Ta", "Ta", "Ta", "Ta", "Ta", "Ta", "Ta", "Ta", "Ta", "Ta", "Ta", "Ta", "Ta", "Ta", "Ta", "Ta", "Ta", "Ta", "Ta", "Ta", "Ta", "Ta", "Ta", "Ta", "Ta", "Ta", "Ta", "Ta", "Ta", "Ta", "Ta", "Ta", "Ta", "Ta", "Ta", "Ta", "Ta", "Ta", "Ta"], "cell": [[9.9156, 0.0, 0.0], [0.0, 10.45196, 0.0], [0.0, 0.0, 19.384134]], "positions": [[1.894236, 3.07881, 15.076923], [3.283706, 1.064273, 16.367725], [3.313852, 4.16955, 17.258926], [1.668382, 2.124021, 18.364263], [9.922451, 0.007897, 19.390489], [3.30312, 3.117753, 1.03258], [1.65765, 1.072225, 2.137918], [1.687796, 4.177501, 3.029118], [3.077266, 2.162964, 4.31992], [1.067936, 0.46582, 14.011987], [4.110006, 3.677263, 12.721185], [2.487552, 1.55656, 11.829985], [2.494682, 4.737011, 10.724647], [0.833151, 2.620887, 9.698422], [2.47682, 0.504763, 8.672196], [2.48395, 3.685215, 7.566859], [0.861496, 1.564511, 6.675658], [3.903566, 4.775954, 5.384856], [3.546836, 8.30479, 15.076923], [4.936306, 6.290253, 16.367725], [4.966452, 9.39553, 17.258926], [3.320982, 7.350001, 18.364263], [1.659451, 5.233877, 19.390489], [4.95572, 8.343733, 1.03258], [3.31025, 6.298205, 2.137918], [3.340396, 9.403481, 3.029118], [4.729866, 7.388944, 4.31992], [2.720536, 5.6918, 14.011987], [5.762606, 8.903243, 12.721185], [4.140152, 6.78254, 11.829985], [4.147282, 9.962991, 10.724647], [2.485751, 7.846867, 9.698422], [4.12942, 5.730743, 8.672196], [4.13655, 8.911195, 7.566859], [2.514096, 6.790491, 6.675658], [5.556166, 10.001934, 5.384856], [5.199436, 3.07881, 15.076923], [6.588906, 1.064273, 16.367725], [6.619052, 4.16955, 17.258926], [4.973582, 2.124021, 18.364263], [3.312051, 0.007897, 19.390489], [6.60832, 3.117753, 1.03258], [4.96285, 1.072225, 2.137918], [4.992996, 4.177501, 3.029118], [6.382466, 2.162964, 4.31992], [4.373136, 0.46582, 14.011987], [7.415206, 3.677263, 12.721185], [5.792752, 1.55656, 11.829985], [5.799882, 4.737011, 10.724647], [4.138351, 2.620887, 9.698422], [5.78202, 0.504763, 8.672196], [5.78915, 3.685215, 7.566859], [4.166696, 1.564511, 6.675658], [7.208766, 4.775954, 5.384856], [6.852036, 8.30479, 15.076923], [8.241506, 6.290253, 16.367725], [8.271652, 9.39553, 17.258926], [6.626182, 7.350001, 18.364263], [4.964651, 5.233877, 19.390489], [8.26092, 8.343733, 1.03258], [6.61545, 6.298205, 2.137918], [6.645596, 9.403481, 3.029118], [8.035066, 7.388944, 4.31992], [6.025736, 5.6918, 14.011987], [9.067806, 8.903243, 12.721185], [7.445352, 6.78254, 11.829985], [7.452482, 9.962991, 10.724647], [5.790951, 7.846867, 9.698422], [7.43462, 5.730743, 8.672196], [7.44175, 8.911195, 7.566859], [5.819296, 6.790491, 6.675658], [8.861366, 10.001934, 5.384856], [8.504636, 3.07881, 15.076923], [9.894106, 1.064273, 16.367725], [9.924252, 4.16955, 17.258926], [8.278782, 2.124021, 18.364263], [6.617251, 0.007897, 19.390489], [9.91352, 3.117753, 1.03258], [8.26805, 1.072225, 2.137918], [8.298196, 4.177501, 3.029118], [9.687666, 2.162964, 4.31992], [7.678336, 0.46582, 14.011987], [0.804806, 3.677263, 12.721185], [9.097952, 1.55656, 11.829985], [9.105082, 4.737011, 10.724647], [7.443551, 2.620887, 9.698422], [9.08722, 0.504763, 8.672196], [9.09435, 3.685215, 7.566859], [7.471896, 1.564511, 6.675658], [0.598366, 4.775954, 5.384856], [0.241636, 8.30479, 15.076923], [1.631106, 6.290253, 16.367725], [1.661252, 9.39553, 17.258926], [0.015782, 7.350001, 18.364263], [8.269851, 5.233877, 19.390489], [1.65052, 8.343733, 1.03258], [9.92065, 6.298205, 2.137918], [0.035196, 9.403481, 3.029118], [1.424666, 7.388944, 4.31992], [9.330936, 5.6918, 14.011987], [2.457406, 8.903243, 12.721185], [0.834952, 6.78254, 11.829985], [0.842082, 9.962991, 10.724647], [9.096151, 7.846867, 9.698422], [0.82422, 5.730743, 8.672196], [0.83135, 8.911195, 7.566859], [9.124496, 6.790491, 6.675658], [2.250966, 10.001934, 5.384856]]}}, {"cell": "Σ5(310) tilt boundary with one Au", "site": "in place of one Ta, 0.1 Å from site 2, 11 neighbours at 2.71–3.30 Å and the next at 3.64", "energy_from_the_grain_eV": -0.091, "k_mesh": [3, 3, 2], "energy_eV": -1077185.9702847856, "stress_GPa": [[4.3291, -0.4427, 0.0693], [-0.4427, 2.3875, 0.0665], [0.0693, 0.0665, -0.2534]], "total_site_moment_bohr_magnetons": 0.0, "start_made_by": "relaxation in the learned potential PET-OMat", "start_angstrom": {"symbols": ["Ta", "Ta", "Ta", "Ta", "Ta", "Ta", "Ta", "Ta", "Ta", "Ta", "Ta", "Ta", "Ta", "Ta", "Ta", "Ta", "Au", "Ta", "Ta", "Ta", "Ta", "Ta", "Ta", "Ta", "Ta", "Ta", "Ta", "Ta", "Ta", "Ta", "Ta", "Ta", "Ta", "Ta", "Ta", "Ta", "Ta", "Ta", "Ta", "Ta", "Ta", "Ta", "Ta", "Ta", "Ta", "Ta", "Ta", "Ta", "Ta", "Ta", "Ta", "Ta", "Ta", "Ta", "Ta", "Ta", "Ta", "Ta", "Ta", "Ta", "Ta", "Ta", "Ta", "Ta", "Ta", "Ta", "Ta", "Ta", "Ta", "Ta", "Ta", "Ta", "Ta", "Ta", "Ta", "Ta", "Ta", "Ta", "Ta", "Ta", "Ta", "Ta", "Ta", "Ta", "Ta", "Ta", "Ta", "Ta", "Ta", "Ta", "Ta", "Ta", "Ta", "Ta", "Ta", "Ta", "Ta", "Ta", "Ta", "Ta", "Ta", "Ta", "Ta", "Ta", "Ta", "Ta", "Ta", "Ta"], "cell": [[9.9156, 0.0, 0.0], [0.0, 10.45196, 0.0], [0.0, 0.0, 19.384134]], "positions": [[1.905385, 3.078716, 15.082393], [3.289574, 1.061344, 16.375484], [3.319322, 4.164727, 17.268699], [1.673285, 2.119709, 18.367411], [9.92326, -0.003402, 19.387695], [3.31626, 3.11205, 1.040954], [1.668499, 1.064697, 2.136618], [1.704943, 4.158374, 3.058427], [3.193311, 2.123547, 4.259231], [1.069257, 0.473216, 14.018754], [4.104114, 3.684112, 12.725384], [2.480217, 1.561128, 11.825929], [2.482016, 4.736378, 10.718211], [0.824191, 2.636749, 9.73932], [2.505711, 0.483185, 8.736182], [2.450064, 3.69631, 7.551031], [0.817577, 1.596615, 6.750704], [3.894711, 4.783664, 5.396797], [3.556507, 8.303905, 15.081682], [4.940534, 6.285682, 16.376541], [4.972982, 9.389955, 17.264748], [3.326206, 7.344387, 18.371717], [1.662777, 5.227387, 19.398674], [4.968038, 8.333019, 1.038384], [3.316619, 6.287779, 2.146057], [3.346209, 9.406098, 3.034004], [4.686647, 7.42142, 4.342567], [2.718115, 5.698851, 14.018271], [5.761749, 8.908434, 12.728908], [4.130659, 6.784871, 11.831051], [4.147881, 9.964639, 10.741098], [2.479427, 7.865728, 9.69889], [4.121852, 5.741678, 8.672032], [4.12902, 8.920741, 7.567196], [2.493182, 6.794831, 6.688689], [5.506279, 10.081543, 5.370081], [5.205243, 3.082536, 15.078582], [6.591974, 1.06272, 16.371589], [6.624381, 4.163926, 17.26674], [4.981175, 2.118876, 18.368444], [3.317513, -0.001521, 19.387408], [6.622793, 3.113905, 1.042505], [4.995898, 1.053699, 2.136326], [4.997253, 4.169482, 3.040212], [6.425218, 2.172768, 4.30548], [4.36416, 0.47523, 14.016291], [7.410184, 3.684025, 12.728721], [5.788607, 1.564971, 11.842458], [5.786885, 4.745401, 10.732359], [4.119993, 2.627327, 9.693857], [5.783264, 0.520706, 8.671762], [5.771305, 3.690778, 7.566364], [4.141651, 1.578592, 6.702023], [7.22238, 4.793622, 5.413863], [6.859524, 8.305409, 15.080256], [8.245244, 6.285689, 16.376398], [8.27598, 9.389937, 17.263388], [6.631145, 7.342833, 18.373624], [4.972114, 5.22852, 19.400378], [8.262327, 8.327264, 1.041049], [6.6208, 6.284051, 2.152579], [6.653053, 9.373287, 3.0553], [8.090599, 7.357874, 4.308255], [6.01971, 5.702237, 14.014801], [9.063125, 8.905044, 12.732022], [7.441569, 6.789438, 11.829999], [7.441308, 9.967884, 10.7359], [5.782398, 7.853174, 9.701073], [7.408489, 5.758312, 8.681294], [7.433238, 8.949173, 7.557748], [5.816081, 6.808611, 6.668337], [8.823871, 9.980179, 5.343072], [8.506562, 3.086325, 15.083479], [9.896602, 1.062516, 16.371123], [9.931063, 4.163849, 17.268334], [8.286023, 2.119304, 18.367376], [6.625987, 4.3e-05, 19.39502], [9.924496, 3.105208, 1.053702], [8.270687, 1.0584, 2.140372], [8.3101, 4.144164, 3.055035], [9.842825, 2.129778, 4.250392], [7.68035, 0.477298, 14.015969], [0.798514, 3.685115, 12.737644], [9.092506, 1.562065, 11.827675], [9.096441, 4.740303, 10.723131], [7.433485, 2.631372, 9.703838], [9.060432, 0.515573, 8.697315], [9.047115, 3.753034, 7.610771], [7.488033, 1.586595, 6.667656], [0.51442, 4.813108, 5.361438], [0.249592, 8.305634, 15.079496], [1.634958, 6.286207, 16.375394], [1.666004, 9.390296, 17.263778], [0.020871, 7.342967, 18.371715], [8.276711, 5.225422, 19.396011], [1.653996, 8.329914, 1.033142], [9.929667, 6.27636, 2.146818], [0.041845, 9.417869, 3.035299], [1.438355, 7.405248, 4.323002], [9.323384, 5.704774, 14.014366], [2.450719, 8.900155, 12.736857], [0.828201, 6.787813, 11.832167], [0.836794, 9.972951, 10.726981], [9.091788, 7.879083, 9.693845], [0.817696, 5.726961, 8.681565], [0.834122, 8.935512, 7.566341], [9.12779, 6.820867, 6.701499], [2.274021, 9.991051, 5.406771]]}, "relaxed_by_dft_angstrom": {"symbols": ["Ta", "Ta", "Ta", "Ta", "Ta", "Ta", "Ta", "Ta", "Ta", "Ta", "Ta", "Ta", "Ta", "Ta", "Ta", "Ta", "Au", "Ta", "Ta", "Ta", "Ta", "Ta", "Ta", "Ta", "Ta", "Ta", "Ta", "Ta", "Ta", "Ta", "Ta", "Ta", "Ta", "Ta", "Ta", "Ta", "Ta", "Ta", "Ta", "Ta", "Ta", "Ta", "Ta", "Ta", "Ta", "Ta", "Ta", "Ta", "Ta", "Ta", "Ta", "Ta", "Ta", "Ta", "Ta", "Ta", "Ta", "Ta", "Ta", "Ta", "Ta", "Ta", "Ta", "Ta", "Ta", "Ta", "Ta", "Ta", "Ta", "Ta", "Ta", "Ta", "Ta", "Ta", "Ta", "Ta", "Ta", "Ta", "Ta", "Ta", "Ta", "Ta", "Ta", "Ta", "Ta", "Ta", "Ta", "Ta", "Ta", "Ta", "Ta", "Ta", "Ta", "Ta", "Ta", "Ta", "Ta", "Ta", "Ta", "Ta", "Ta", "Ta", "Ta", "Ta", "Ta", "Ta", "Ta", "Ta"], "cell": [[9.9156, 0.0, 0.0], [0.0, 10.45196, 0.0], [0.0, 0.0, 19.384134]], "positions": [[1.977411, 3.054731, 15.084861], [3.309066, 1.064249, 16.412826], [3.302954, 4.207724, 17.29133], [1.682724, 2.144012, 18.391436], [9.93155, 0.033514, 19.400952], [3.315642, 3.136034, 1.065564], [1.679879, 1.110631, 2.151229], [1.763982, 4.186228, 3.123522], [3.325695, 2.0847, 4.214535], [1.006723, 0.513558, 13.981928], [4.111484, 3.638879, 12.690164], [2.440579, 1.562898, 11.799945], [2.461525, 4.708529, 10.71173], [0.810322, 2.618504, 9.725963], [2.499938, 0.451664, 8.739242], [2.407391, 3.668248, 7.483055], [0.795936, 1.508676, 6.773982], [3.985755, 4.73074, 5.412316], [3.583316, 8.279723, 15.07394], [4.963904, 6.286693, 16.383535], [5.003361, 9.399303, 17.248989], [3.329217, 7.367681, 18.355386], [1.680584, 5.249132, 19.401376], [4.975824, 8.355237, 1.046588], [3.304437, 6.323869, 2.157552], [3.350104, 9.447649, 3.036451], [4.679694, 7.434794, 4.332866], [2.830248, 5.638176, 14.028078], [5.728097, 8.908328, 12.774327], [4.112247, 6.78435, 11.813787], [4.146102, 9.935832, 10.764284], [2.472113, 7.820192, 9.702268], [4.103353, 5.707657, 8.642931], [4.12206, 8.874576, 7.58222], [2.507499, 6.775494, 6.641984], [5.474031, 10.074312, 5.390007], [5.095364, 3.151031, 15.112894], [6.570929, 1.088239, 16.320313], [6.636818, 4.170474, 17.258736], [5.007719, 2.143169, 18.355271], [3.336798, 0.018852, 19.384009], [6.638225, 3.131457, 1.027085], [5.036723, 1.059651, 2.112719], [5.018633, 4.201746, 3.017261], [6.44574, 2.16641, 4.296851], [4.253838, 0.513046, 13.995062], [7.388326, 3.678937, 12.732547], [5.798156, 1.532027, 11.858138], [5.780191, 4.721739, 10.714543], [4.098539, 2.603667, 9.680786], [5.766182, 0.490967, 8.674245], [5.77596, 3.647638, 7.571091], [4.091035, 1.558635, 6.712963], [7.272447, 4.737252, 5.441315], [6.938002, 8.26907, 15.082729], [8.273521, 6.28528, 16.419112], [8.25558, 9.433478, 17.284179], [6.637449, 7.366041, 18.384473], [4.978279, 5.254329, 19.404814], [8.262672, 8.355418, 1.04803], [6.623263, 6.318144, 2.13464], [6.682674, 9.39692, 3.090786], [8.154965, 7.328862, 4.273397], [5.976015, 5.723914, 13.987273], [9.078319, 8.856588, 12.699677], [7.401722, 6.78543, 11.80894], [7.41381, 9.941674, 10.748541], [5.767257, 7.827468, 9.701926], [7.387754, 5.731136, 8.676214], [7.406584, 8.936126, 7.558555], [5.808029, 6.783163, 6.651197], [8.843923, 9.960986, 5.33123], [8.537364, 3.059249, 15.067537], [9.920308, 1.06258, 16.383778], [9.964324, 4.171708, 17.254356], [8.289073, 2.143865, 18.357786], [6.638277, 0.022705, 19.392855], [9.954889, 3.133766, 1.075032], [8.286592, 1.094517, 2.158906], [8.306178, 4.211772, 3.03159], [9.789659, 2.218597, 4.324995], [7.793736, 0.409886, 14.027208], [0.765088, 3.69069, 12.779925], [9.072423, 1.563518, 11.815629], [9.091697, 4.721993, 10.728869], [7.427894, 2.601072, 9.70046], [9.038419, 0.469089, 8.71429], [9.05611, 3.714139, 7.608193], [7.487172, 1.551525, 6.681116], [0.401541, 4.923833, 5.346841], [0.135411, 8.382252, 15.120421], [1.61675, 6.31468, 16.325348], [1.677637, 9.398917, 17.260793], [0.049541, 7.368316, 18.361873], [8.300982, 5.237424, 19.387301], [1.669939, 8.366456, 1.018201], [9.969851, 6.289922, 2.117799], [0.056062, 9.449801, 3.004017], [1.350706, 7.461957, 4.326356], [9.207297, 5.74386, 13.995045], [2.423606, 8.889935, 12.754826], [0.844292, 6.7426, 11.851034], [0.838936, 9.949289, 10.725507], [9.087256, 7.847115, 9.699033], [0.823764, 5.687211, 8.659065], [0.853224, 8.894571, 7.588163], [9.072883, 6.84421, 6.733207], [2.303921, 9.962659, 5.445541]]}}, {"cell": "Σ5(310) tilt boundary with one Au", "site": "in place of one Ta, 0.4 Å from site 1, with like sites only 2.94 Å apart, 10 neighbours at 2.68–3.30 Å and the next at 3.63", "energy_from_the_grain_eV": -0.085, "k_mesh": [3, 3, 2], "energy_eV": -1077185.962749375, "stress_GPa": [[3.8278, -0.3586, -0.0588], [-0.3586, 2.2471, 0.1038], [-0.0588, 0.1038, -0.0441]], "total_site_moment_bohr_magnetons": 0.0, "start_made_by": "relaxation in the learned potential PET-OMat", "start_angstrom": {"symbols": ["Ta", "Ta", "Ta", "Ta", "Ta", "Ta", "Ta", "Ta", "Ta", "Ta", "Ta", "Ta", "Ta", "Ta", "Ta", "Ta", "Ta", "Ta", "Ta", "Ta", "Ta", "Ta", "Ta", "Ta", "Ta", "Ta", "Ta", "Ta", "Ta", "Ta", "Ta", "Ta", "Ta", "Ta", "Ta", "Ta", "Ta", "Ta", "Ta", "Ta", "Ta", "Ta", "Ta", "Ta", "Ta", "Ta", "Ta", "Ta", "Ta", "Ta", "Ta", "Ta", "Ta", "Ta", "Ta", "Ta", "Ta", "Ta", "Ta", "Ta", "Ta", "Ta", "Ta", "Ta", "Ta", "Ta", "Ta", "Ta", "Ta", "Ta", "Ta", "Ta", "Ta", "Ta", "Ta", "Ta", "Ta", "Ta", "Ta", "Ta", "Ta", "Ta", "Ta", "Ta", "Ta", "Ta", "Ta", "Ta", "Ta", "Ta", "Ta", "Ta", "Ta", "Ta", "Ta", "Ta", "Ta", "Ta", "Ta", "Au", "Ta", "Ta", "Ta", "Ta", "Ta", "Ta", "Ta", "Ta"], "cell": [[9.9156, 0.0, 0.0], [0.0, 10.45196, 0.0], [0.0, 0.0, 19.384134]], "positions": [[2.068249, 2.922235, 15.022125], [3.312738, 1.029101, 16.415088], [3.327053, 4.166615, 17.257605], [1.664987, 2.10796, 18.368394], [9.920309, -0.006194, 19.391317], [3.304258, 3.112628, 1.041462], [1.656698, 1.06856, 2.143743], [1.685219, 4.17658, 3.033196], [3.077662, 2.17266, 4.331392], [1.14332, 0.348735, 14.053681], [4.135976, 3.652439, 12.699534], [2.459962, 1.583832, 11.86389], [2.470217, 4.744505, 10.762766], [0.830413, 2.636779, 9.738193], [2.474129, 0.525081, 8.691799], [2.485023, 3.69585, 7.581604], [0.868769, 1.573282, 6.687575], [3.911144, 4.78407, 5.396671], [3.491155, 8.29684, 15.103715], [4.959463, 6.302575, 16.391272], [4.962083, 9.387872, 17.292655], [3.307702, 7.335107, 18.368988], [1.662296, 5.222149, 19.3843], [4.9541, 8.337417, 1.043326], [3.305755, 6.296517, 2.144951], [3.3343, 9.403607, 3.029975], [4.717217, 7.407136, 4.329296], [2.902813, 5.615591, 14.060481], [5.761601, 8.904605, 12.719687], [4.144502, 6.793043, 11.796656], [4.150668, 9.986501, 10.719272], [2.491718, 7.858573, 9.694696], [4.132906, 5.736528, 8.665521], [4.141546, 8.923226, 7.560355], [2.51549, 6.794583, 6.682674], [5.551318, 10.021362, 5.388999], [5.22213, 3.108495, 15.073682], [6.590225, 1.061131, 16.396841], [6.638866, 4.188427, 17.276677], [4.984233, 2.128327, 18.395374], [3.307455, -0.001448, 19.405031], [6.612718, 3.116204, 1.045043], [4.965309, 1.070111, 2.152498], [4.99031, 4.181767, 3.035717], [6.377928, 2.178564, 4.332437], [4.351271, 0.478581, 14.018707], [7.380812, 3.658667, 12.716349], [5.792924, 1.554469, 11.819653], [5.805964, 4.751142, 10.71], [4.133817, 2.633252, 9.700715], [5.791485, 0.520824, 8.675098], [5.799129, 3.694375, 7.570611], [4.169857, 1.57868, 6.687251], [7.22944, 4.773979, 5.397982], [6.758259, 8.368245, 15.142904], [8.250447, 6.267777, 16.325746], [8.288285, 9.364991, 17.249014], [6.634132, 7.347982, 18.375377], [4.966025, 5.232668, 19.405976], [8.259608, 8.338467, 1.036947], [6.615997, 6.29942, 2.146859], [6.645559, 9.400574, 3.040311], [8.050714, 7.385701, 4.322664], [5.949328, 5.737192, 14.000532], [9.049171, 8.936317, 12.752334], [7.41021, 6.823549, 11.768301], [7.464782, 9.970262, 10.741087], [5.789633, 7.87235, 9.671986], [7.438965, 5.746209, 8.680711], [7.449458, 8.927512, 7.565391], [5.83231, 6.79658, 6.668951], [8.882576, 9.996702, 5.396118], [8.433449, 3.11797, 15.12547], [9.878266, 1.070353, 16.332978], [9.945017, 4.132005, 17.26365], [8.291932, 2.116368, 18.363993], [6.623555, 0.004672, 19.404748], [9.916263, 3.111801, 1.031759], [8.268331, 1.069279, 2.143291], [8.300282, 4.177528, 3.032754], [9.692868, 2.165059, 4.327691], [7.614067, 0.524024, 14.007508], [0.785492, 3.77632, 12.842029], [9.139294, 1.592817, 11.892332], [9.117498, 4.740303, 10.736083], [7.459013, 2.634648, 9.720235], [9.093334, 0.523025, 8.69231], [9.104745, 3.692422, 7.583787], [7.487815, 1.572352, 6.6801], [0.604218, 4.775224, 5.397551], [0.26312, 8.269022, 15.0953], [1.641041, 6.227916, 16.345012], [1.63616, 9.379805, 17.255195], [0.008921, 7.314972, 18.331399], [8.271646, 5.235638, 19.390928], [1.646269, 8.331504, 1.028317], [9.921758, 6.293424, 2.134798], [0.031211, 9.39996, 3.025371], [1.417129, 7.394987, 4.328946], [9.060111, 5.796227, 13.804734], [2.488443, 8.888836, 12.698653], [0.879743, 6.814554, 11.818889], [0.837038, 9.964954, 10.750223], [9.107367, 7.860509, 9.70879], [0.82843, 5.744198, 8.702702], [0.837301, 8.926641, 7.575656], [9.133586, 6.79741, 6.685346], [2.252171, 10.008433, 5.389352]]}, "relaxed_by_dft_angstrom": {"symbols": ["Ta", "Ta", "Ta", "Ta", "Ta", "Ta", "Ta", "Ta", "Ta", "Ta", "Ta", "Ta", "Ta", "Ta", "Ta", "Ta", "Ta", "Ta", "Ta", "Ta", "Ta", "Ta", "Ta", "Ta", "Ta", "Ta", "Ta", "Ta", "Ta", "Ta", "Ta", "Ta", "Ta", "Ta", "Ta", "Ta", "Ta", "Ta", "Ta", "Ta", "Ta", "Ta", "Ta", "Ta", "Ta", "Ta", "Ta", "Ta", "Ta", "Ta", "Ta", "Ta", "Ta", "Ta", "Ta", "Ta", "Ta", "Ta", "Ta", "Ta", "Ta", "Ta", "Ta", "Ta", "Ta", "Ta", "Ta", "Ta", "Ta", "Ta", "Ta", "Ta", "Ta", "Ta", "Ta", "Ta", "Ta", "Ta", "Ta", "Ta", "Ta", "Ta", "Ta", "Ta", "Ta", "Ta", "Ta", "Ta", "Ta", "Ta", "Ta", "Ta", "Ta", "Ta", "Ta", "Ta", "Ta", "Ta", "Ta", "Au", "Ta", "Ta", "Ta", "Ta", "Ta", "Ta", "Ta", "Ta"], "cell": [[9.9156, 0.0, 0.0], [0.0, 10.45196, 0.0], [0.0, 0.0, 19.384134]], "positions": [[2.139852, 2.929721, 15.03565], [3.335313, 1.010989, 16.424375], [3.333739, 4.159887, 17.294033], [1.646877, 2.108372, 18.340817], [9.92406, -0.005456, 19.371446], [3.306005, 3.102498, 1.06135], [1.629311, 1.073596, 2.159659], [1.687353, 4.170114, 3.04574], [3.113459, 2.157938, 4.327162], [1.303788, 0.291992, 14.065642], [4.124493, 3.665833, 12.719228], [2.458423, 1.595172, 11.845912], [2.462333, 4.741902, 10.784398], [0.830495, 2.62956, 9.750915], [2.458631, 0.520924, 8.675638], [2.47587, 3.679893, 7.592243], [0.895949, 1.546949, 6.635261], [3.80841, 4.829361, 5.381384], [3.487049, 8.321449, 15.108217], [4.930881, 6.293243, 16.369044], [4.968872, 9.388679, 17.30759], [3.322203, 7.346175, 18.377149], [1.657325, 5.217925, 19.386018], [4.969826, 8.330493, 1.032855], [3.333302, 6.26407, 2.130962], [3.324987, 9.416398, 2.990708], [4.646094, 7.427558, 4.326166], [2.77769, 5.650708, 14.022987], [5.759982, 8.910778, 12.704335], [4.155266, 6.77695, 11.80757], [4.148887, 9.98884, 10.712649], [2.489672, 7.865251, 9.693614], [4.139514, 5.729213, 8.67002], [4.170811, 8.902644, 7.582207], [2.493858, 6.820829, 6.720932], [5.571766, 9.987806, 5.410989], [5.201281, 3.13365, 15.112807], [6.587438, 1.057107, 16.41646], [6.61062, 4.211747, 17.315977], [4.981522, 2.12764, 18.405884], [3.295617, 0.004377, 19.405505], [6.610412, 3.106705, 1.052747], [4.97652, 1.068264, 2.142612], [5.01918, 4.156959, 3.082077], [6.496502, 2.09631, 4.289261], [4.334816, 0.506783, 13.988569], [7.368064, 3.639755, 12.68407], [5.763713, 1.574964, 11.779532], [5.801513, 4.763316, 10.716023], [4.122118, 2.647716, 9.691652], [5.791506, 0.511232, 8.689266], [5.779033, 3.711635, 7.557142], [4.171334, 1.569704, 6.695111], [7.319345, 4.728521, 5.414689], [6.705258, 8.405464, 15.140561], [8.226288, 6.279756, 16.29653], [8.321851, 9.361988, 17.199899], [6.644751, 7.350176, 18.359918], [4.975882, 5.234169, 19.419738], [8.278856, 8.336097, 1.039994], [6.604415, 6.301791, 2.15592], [6.648865, 9.407951, 3.033798], [8.034539, 7.399066, 4.331645], [5.963839, 5.738294, 13.97995], [9.012714, 8.961297, 12.838084], [7.421102, 6.835079, 11.78577], [7.488524, 9.971807, 10.769089], [5.796017, 7.863353, 9.686331], [7.440668, 5.743014, 8.667373], [7.457097, 8.906439, 7.583961], [5.845382, 6.779547, 6.63444], [8.752015, 10.06396, 5.369256], [8.256745, 3.224044, 15.183286], [9.856924, 1.115026, 16.21987], [9.934335, 4.15018, 17.240172], [8.317901, 2.121086, 18.324695], [6.646326, -0.00062, 19.385678], [9.924532, 3.107981, 1.018355], [8.307174, 1.037821, 2.109754], [8.290269, 4.194456, 2.998072], [9.580335, 2.206079, 4.33735], [7.470378, 0.620966, 13.966514], [0.766409, 3.750246, 12.87318], [9.151123, 1.580331, 11.93764], [9.130144, 4.730487, 10.73912], [7.466098, 2.63854, 9.722883], [9.108996, 0.521882, 8.69621], [9.13696, 3.669454, 7.598002], [7.459517, 1.595429, 6.724184], [0.612467, 4.756435, 5.416984], [0.392275, 8.184778, 15.064717], [1.689504, 6.232348, 16.417214], [1.617167, 9.403578, 17.249297], [0.005374, 7.324104, 18.333293], [8.277068, 5.239288, 19.394722], [1.63028, 8.334497, 1.036086], [9.93206, 6.294748, 2.135868], [0.061702, 9.375179, 3.075073], [1.54496, 7.313707, 4.288239], [9.0713, 5.802693, 13.793185], [2.507374, 8.84361, 12.662085], [0.838876, 6.825086, 11.805711], [0.823851, 9.970747, 10.764796], [9.095214, 7.866176, 9.720109], [0.81976, 5.744319, 8.718466], [0.806747, 8.945834, 7.557886], [9.138029, 6.788784, 6.683419], [2.379858, 9.937975, 5.416986]]}}, {"cell": "Σ5(310) tilt boundary with one Au", "site": "in place of one Ta, 0.2 Å from site 3, 13 neighbours at 2.81–3.40 Å and the next at 4.02", "energy_from_the_grain_eV": 0.1, "k_mesh": [3, 3, 2], "energy_eV": -1077185.7794418458, "stress_GPa": [[4.2326, -0.4836, 0.2493], [-0.4836, 2.5018, -0.1606], [0.2493, -0.1606, -0.3521]], "total_site_moment_bohr_magnetons": 0.0, "start_made_by": "relaxation in the learned potential PET-OMat", "start_angstrom": {"symbols": ["Ta", "Ta", "Ta", "Ta", "Ta", "Ta", "Ta", "Ta", "Ta", "Ta", "Ta", "Ta", "Ta", "Ta", "Ta", "Ta", "Ta", "Ta", "Ta", "Ta", "Ta", "Ta", "Ta", "Ta", "Ta", "Ta", "Ta", "Ta", "Ta", "Ta", "Ta", "Ta", "Ta", "Ta", "Ta", "Ta", "Ta", "Ta", "Ta", "Ta", "Ta", "Ta", "Ta", "Ta", "Ta", "Ta", "Ta", "Ta", "Ta", "Ta", "Ta", "Ta", "Ta", "Ta", "Ta", "Ta", "Ta", "Ta", "Ta", "Ta", "Ta", "Ta", "Ta", "Ta", "Ta", "Au", "Ta", "Ta", "Ta", "Ta", "Ta", "Ta", "Ta", "Ta", "Ta", "Ta", "Ta", "Ta", "Ta", "Ta", "Ta", "Ta", "Ta", "Ta", "Ta", "Ta", "Ta", "Ta", "Ta", "Ta", "Ta", "Ta", "Ta", "Ta", "Ta", "Ta", "Ta", "Ta", "Ta", "Ta", "Ta", "Ta", "Ta", "Ta", "Ta", "Ta", "Ta", "Ta"], "cell": [[9.9156, 0.0, 0.0], [0.0, 10.45196, 0.0], [0.0, 0.0, 19.384134]], "positions": [[1.847744, 3.116554, 15.09037], [3.264835, 1.103271, 16.35135], [3.309052, 4.187661, 17.250146], [1.65458, 2.150354, 18.357946], [9.906951, 0.033225, 19.398875], [3.288621, 3.13965, 1.031992], [1.647704, 1.095308, 2.143566], [1.684572, 4.193942, 3.030087], [3.073134, 2.173201, 4.333636], [1.07322, 0.437711, 14.022233], [4.129308, 3.688206, 12.745478], [2.516466, 1.528798, 11.860974], [2.51841, 4.721921, 10.741622], [0.86242, 2.586149, 9.707773], [2.496247, 0.486715, 8.684181], [2.502539, 3.662862, 7.570496], [0.87369, 1.553264, 6.679781], [3.951712, 4.74795, 5.406358], [3.485786, 8.350874, 15.127017], [4.899752, 6.317469, 16.354783], [4.917189, 9.442982, 17.297479], [3.302284, 7.367598, 18.372023], [1.643253, 5.256973, 19.394243], [4.939969, 8.360912, 1.042909], [3.293218, 6.321805, 2.144055], [3.331746, 9.414485, 3.033198], [4.72784, 7.396567, 4.336207], [2.687666, 5.729924, 14.000018], [5.80784, 8.851135, 12.730015], [4.181014, 6.739311, 11.849759], [4.172111, 9.928305, 10.74858], [2.509647, 7.822899, 9.715589], [4.148203, 5.711553, 8.678168], [4.148936, 8.890086, 7.573671], [2.532887, 6.764388, 6.661498], [5.569475, 9.998601, 5.393435], [5.270837, 3.048889, 15.049981], [6.585262, 1.085988, 16.399561], [6.601942, 4.217811, 17.243247], [4.953502, 2.155696, 18.372801], [3.292152, 0.033976, 19.405567], [6.597749, 3.141847, 1.031803], [4.951629, 1.094044, 2.146506], [4.984448, 4.196679, 3.022096], [6.362458, 2.187578, 4.340344], [4.442431, 0.398237, 14.046373], [7.419683, 3.67374, 12.693794], [5.801576, 1.539616, 11.84825], [5.777006, 4.668702, 10.691104], [4.145889, 2.587445, 9.716036], [5.799287, 0.472832, 8.688963], [5.813679, 3.66818, 7.585934], [4.185566, 1.552914, 6.686345], [7.22025, 4.766661, 5.3845], [6.67913, 8.393725, 15.194338], [8.227886, 6.335417, 16.341266], [8.258975, 9.4256, 17.27255], [6.601001, 7.376441, 18.365393], [4.950185, 5.252675, 19.394962], [8.245782, 8.363575, 1.037703], [6.604101, 6.319656, 2.139933], [6.637898, 9.419668, 3.031442], [8.025522, 7.407016, 4.331368], [6.145404, 5.663657, 14.083654], [9.055288, 8.889103, 12.728192], [7.50417, 6.712908, 11.731549], [7.47703, 9.953816, 10.723931], [5.78914, 7.838456, 9.674773], [7.456442, 5.709732, 8.662361], [7.459027, 8.894443, 7.572784], [5.838355, 6.775152, 6.688286], [8.877315, 10.002967, 5.390913], [8.467326, 3.125502, 15.066283], [9.877642, 1.102463, 16.360279], [9.904407, 4.205069, 17.259493], [8.271016, 2.159161, 18.372358], [6.604267, 0.036348, 19.411179], [9.902827, 3.14148, 1.032953], [8.255214, 1.09726, 2.146891], [8.291535, 4.195652, 3.024594], [9.676007, 2.18577, 4.333911], [7.661536, 0.451493, 14.031975], [0.806861, 3.662585, 12.711625], [9.109803, 1.529934, 11.839567], [9.158784, 4.687344, 10.68928], [7.46166, 2.608813, 9.703824], [9.105983, 0.476007, 8.68186], [9.112566, 3.671182, 7.580083], [7.485215, 1.550867, 6.680588], [0.614694, 4.770306, 5.395693], [0.210327, 8.316939, 15.091793], [1.620157, 6.308238, 16.373434], [1.629809, 9.430834, 17.268256], [-0.010454, 7.373206, 18.365953], [8.25405, 5.259457, 19.394527], [1.63391, 8.364111, 1.038047], [9.909728, 6.319292, 2.141092], [0.027781, 9.424479, 3.02784], [1.393076, 7.41417, 4.336814], [9.356789, 5.688022, 14.024706], [2.465749, 8.855159, 12.723417], [0.84743, 6.768987, 11.819767], [0.855747, 9.938746, 10.743119], [9.160847, 7.855314, 9.640701], [0.850548, 5.712905, 8.672177], [0.859512, 8.891622, 7.560727], [9.131193, 6.775172, 6.682941], [2.277452, 9.999819, 5.399833]]}, "relaxed_by_dft_angstrom": {"symbols": ["Ta", "Ta", "Ta", "Ta", "Ta", "Ta", "Ta", "Ta", "Ta", "Ta", "Ta", "Ta", "Ta", "Ta", "Ta", "Ta", "Ta", "Ta", "Ta", "Ta", "Ta", "Ta", "Ta", "Ta", "Ta", "Ta", "Ta", "Ta", "Ta", "Ta", "Ta", "Ta", "Ta", "Ta", "Ta", "Ta", "Ta", "Ta", "Ta", "Ta", "Ta", "Ta", "Ta", "Ta", "Ta", "Ta", "Ta", "Ta", "Ta", "Ta", "Ta", "Ta", "Ta", "Ta", "Ta", "Ta", "Ta", "Ta", "Ta", "Ta", "Ta", "Ta", "Ta", "Ta", "Ta", "Au", "Ta", "Ta", "Ta", "Ta", "Ta", "Ta", "Ta", "Ta", "Ta", "Ta", "Ta", "Ta", "Ta", "Ta", "Ta", "Ta", "Ta", "Ta", "Ta", "Ta", "Ta", "Ta", "Ta", "Ta", "Ta", "Ta", "Ta", "Ta", "Ta", "Ta", "Ta", "Ta", "Ta", "Ta", "Ta", "Ta", "Ta", "Ta", "Ta", "Ta", "Ta", "Ta"], "cell": [[9.9156, 0.0, 0.0], [0.0, 10.45196, 0.0], [0.0, 0.0, 19.384134]], "positions": [[1.712255, 3.177372, 15.116331], [3.227984, 1.108562, 16.292158], [3.319778, 4.159148, 17.225717], [1.661408, 2.139451, 18.338707], [9.906913, 0.013149, 19.399524], [3.298816, 3.124464, 1.027012], [1.666925, 1.052564, 2.127969], [1.668972, 4.202747, 2.992576], [2.974832, 2.21485, 4.332264], [1.072458, 0.449573, 14.019473], [4.115231, 3.73404, 12.822873], [2.538692, 1.547164, 11.881739], [2.543212, 4.742567, 10.757484], [0.876887, 2.597543, 9.707347], [2.509079, 0.504804, 8.684409], [2.536156, 3.653499, 7.592461], [0.855219, 1.58087, 6.707364], [3.899747, 4.770715, 5.402245], [3.405632, 8.400761, 15.187682], [4.877314, 6.283193, 16.313867], [4.880027, 9.446302, 17.323768], [3.308557, 7.351034, 18.367095], [1.643301, 5.244963, 19.396086], [4.925892, 8.338955, 1.046959], [3.316938, 6.295142, 2.133876], [3.353932, 9.391224, 3.073325], [4.814431, 7.338338, 4.295676], [2.548787, 5.833212, 13.941915], [5.850694, 8.850089, 12.719168], [4.187485, 6.76268, 11.856804], [4.178274, 9.946209, 10.749397], [2.510194, 7.846644, 9.710234], [4.152502, 5.730312, 8.691134], [4.14051, 8.91959, 7.570977], [2.53394, 6.781037, 6.686874], [5.696392, 9.937878, 5.432873], [5.413881, 2.995301, 15.039467], [6.590269, 1.02704, 16.419919], [6.597951, 4.216274, 17.258573], [4.938956, 2.140472, 18.363739], [3.289227, 0.024841, 19.410074], [6.596051, 3.119958, 1.050113], [4.928427, 1.093308, 2.16902], [4.993512, 4.169759, 3.050764], [6.442074, 2.147793, 4.327119], [4.507949, 0.37942, 14.035002], [7.441113, 3.659738, 12.673201], [5.770813, 1.579717, 11.834283], [5.76977, 4.678258, 10.704961], [4.143948, 2.602244, 9.720301], [5.784871, 0.490681, 8.68099], [5.792332, 3.676237, 7.585956], [4.209036, 1.540234, 6.634329], [7.136092, 4.804215, 5.359351], [6.601671, 8.431281, 15.229574], [8.215262, 6.333889, 16.327863], [8.267403, 9.390372, 17.26983], [6.593345, 7.356137, 18.348642], [4.950331, 5.229398, 19.381997], [8.250134, 8.343112, 1.037329], [6.617398, 6.276292, 2.124335], [6.620876, 9.424386, 3.001879], [7.946159, 7.431863, 4.32582], [6.209421, 5.646762, 14.062478], [9.028459, 8.891745, 12.769427], [7.503016, 6.716439, 11.705586], [7.492152, 9.976656, 10.738534], [5.796676, 7.850014, 9.673374], [7.459937, 5.715805, 8.636715], [7.486513, 8.877951, 7.603157], [5.831662, 6.800899, 6.701481], [8.854523, 10.001833, 5.408943], [8.442717, 3.16289, 15.084458], [9.856574, 1.096994, 16.355135], [9.872418, 4.209017, 17.290175], [8.26777, 2.140259, 18.377412], [6.592909, 0.021599, 19.412495], [9.891539, 3.117469, 1.036858], [8.273801, 1.071446, 2.140662], [8.316119, 4.169189, 3.05608], [9.770229, 2.114384, 4.292989], [7.595129, 0.50893, 13.988989], [0.818818, 3.686388, 12.676828], [9.122669, 1.540483, 11.832526], [9.159543, 4.701303, 10.659007], [7.455888, 2.628184, 9.697457], [9.107822, 0.485437, 8.703178], [9.100081, 3.697725, 7.566393], [7.483097, 1.563642, 6.712316], [0.723696, 4.712534, 5.415932], [0.290396, 8.292245, 15.103069], [1.620272, 6.272833, 16.400641], [1.619323, 9.442093, 17.297939], [-0.020015, 7.360859, 18.374095], [8.247917, 5.24592, 19.402285], [1.63866, 8.342432, 1.060455], [9.887561, 6.316251, 2.162313], [0.031265, 9.402686, 3.052441], [1.461979, 7.382694, 4.325049], [9.388096, 5.712901, 13.999144], [2.490973, 8.865386, 12.729579], [0.825409, 6.814224, 11.789021], [0.853284, 9.953423, 10.760825], [9.160538, 7.86518, 9.632593], [0.847465, 5.721124, 8.651502], [0.856829, 8.900057, 7.56432], [9.163457, 6.770317, 6.63115], [2.184208, 10.051693, 5.380896]]}}, {"cell": "clean Σ5(210) tilt boundary", "k_mesh": [3, 5, 2], "energy_eV": -835308.8032134116, "stress_GPa": [[0.7953, 0.0157, -0.1755], [0.0157, 1.0416, 0.3076], [-0.1755, 0.3076, 0.9779]], "total_site_moment_bohr_magnetons": 0.0, "start_made_by": "relaxation in the learned potential PET-OMat", "start_angstrom": {"symbols": ["Ta", "Ta", "Ta", "Ta", "Ta", "Ta", "Ta", "Ta", "Ta", "Ta", "Ta", "Ta", "Ta", "Ta", "Ta", "Ta", "Ta", "Ta", "Ta", "Ta", "Ta", "Ta", "Ta", "Ta", "Ta", "Ta", "Ta", "Ta", "Ta", "Ta", "Ta", "Ta", "Ta", "Ta", "Ta", "Ta", "Ta", "Ta", "Ta", "Ta", "Ta", "Ta", "Ta", "Ta", "Ta", "Ta", "Ta", "Ta", "Ta", "Ta", "Ta", "Ta", "Ta", "Ta", "Ta", "Ta", "Ta", "Ta", "Ta", "Ta", "Ta", "Ta", "Ta", "Ta", "Ta", "Ta", "Ta", "Ta", "Ta", "Ta", "Ta", "Ta", "Ta", "Ta", "Ta", "Ta", "Ta", "Ta", "Ta", "Ta", "Ta", "Ta", "Ta", "Ta"], "cell": [[9.9156, 0.0, 0.0], [0.0, 7.390652, -0.0], [-0.110173, -1.354953, 21.16825]], "positions": [[2.331821, 5.720113, 16.46456], [0.707757, 3.437848, 17.27122], [2.367544, 1.198331, 17.72173], [0.707716, -0.966713, 18.577754], [2.358245, 4.180233, 19.387665], [0.709623, 1.94522, 20.054784], [2.362654, -0.242961, 20.779695], [0.817582, 6.259807, 0.418793], [2.470614, 4.071626, 1.143704], [0.821991, 1.836613, 1.810823], [2.47252, 6.983559, 2.620734], [0.812692, 4.818515, 3.476759], [2.47248, 2.578999, 3.927269], [0.848415, 0.296733, 4.733928], [2.388651, 2.924441, 15.149951], [0.732901, 0.554519, 15.19056], [2.448808, 5.698879, 13.828199], [0.764346, 3.420771, 13.027837], [2.407358, 1.151519, 12.613244], [0.765947, 6.351472, 11.695096], [2.420421, 4.150055, 10.894097], [0.759815, 1.866792, 10.304392], [2.41429, -0.334626, 9.503392], [0.772878, 4.865328, 8.585244], [2.41589, 2.596075, 8.170651], [0.731429, 0.317967, 7.370289], [2.447335, 5.462327, 6.007928], [0.791585, 3.092405, 6.048538], [5.637021, 5.720113, 16.46456], [4.012957, 3.437848, 17.27122], [5.672744, 1.198331, 17.72173], [4.012916, -0.966713, 18.577754], [5.663445, 4.180233, 19.387665], [4.014823, 1.94522, 20.054784], [5.667854, -0.242961, 20.779695], [4.122782, 6.259807, 0.418793], [5.775814, 4.071626, 1.143704], [4.127191, 1.836613, 1.810823], [5.77772, 6.983559, 2.620734], [4.117892, 4.818515, 3.476759], [5.77768, 2.578999, 3.927269], [4.153615, 0.296733, 4.733928], [5.693851, 2.924441, 15.149951], [4.038101, 0.554519, 15.19056], [5.754008, 5.698879, 13.828199], [4.069546, 3.420771, 13.027837], [5.712558, 1.151519, 12.613244], [4.071147, 6.351472, 11.695096], [5.725621, 4.150055, 10.894097], [4.065015, 1.866792, 10.304392], [5.71949, -0.334626, 9.503392], [4.078078, 4.865328, 8.585244], [5.72109, 2.596075, 8.170651], [4.036629, 0.317967, 7.370289], [5.752535, 5.462327, 6.007928], [4.096785, 3.092405, 6.048538], [8.942221, 5.720113, 16.46456], [7.318157, 3.437848, 17.27122], [8.977944, 1.198331, 17.72173], [7.318116, -0.966713, 18.577754], [8.968645, 4.180233, 19.387665], [7.320023, 1.94522, 20.054784], [8.973054, -0.242961, 20.779695], [7.427982, 6.259807, 0.418793], [9.081014, 4.071626, 1.143704], [7.432391, 1.836613, 1.810823], [9.08292, 6.983559, 2.620734], [7.423092, 4.818515, 3.476759], [9.08288, 2.578999, 3.927269], [7.458815, 0.296733, 4.733928], [8.999051, 2.924441, 15.149951], [7.343301, 0.554519, 15.19056], [9.059208, 5.698879, 13.828199], [7.374746, 3.420771, 13.027837], [9.017758, 1.151519, 12.613244], [7.376347, 6.351472, 11.695096], [9.030821, 4.150055, 10.894097], [7.370215, 1.866792, 10.304392], [9.02469, -0.334626, 9.503392], [7.383278, 4.865328, 8.585244], [9.02629, 2.596075, 8.170651], [7.341829, 0.317967, 7.370289], [9.057735, 5.462327, 6.007928], [7.401985, 3.092405, 6.048538]]}, "relaxed_by_dft_angstrom": {"symbols": ["Ta", "Ta", "Ta", "Ta", "Ta", "Ta", "Ta", "Ta", "Ta", "Ta", "Ta", "Ta", "Ta", "Ta", "Ta", "Ta", "Ta", "Ta", "Ta", "Ta", "Ta", "Ta", "Ta", "Ta", "Ta", "Ta", "Ta", "Ta", "Ta", "Ta", "Ta", "Ta", "Ta", "Ta", "Ta", "Ta", "Ta", "Ta", "Ta", "Ta", "Ta", "Ta", "Ta", "Ta", "Ta", "Ta", "Ta", "Ta", "Ta", "Ta", "Ta", "Ta", "Ta", "Ta", "Ta", "Ta", "Ta", "Ta", "Ta", "Ta", "Ta", "Ta", "Ta", "Ta", "Ta", "Ta", "Ta", "Ta", "Ta", "Ta", "Ta", "Ta", "Ta", "Ta", "Ta", "Ta", "Ta", "Ta", "Ta", "Ta", "Ta", "Ta", "Ta", "Ta"], "cell": [[9.9156, 0.0, 0.0], [0.0, 7.390652, 0.0], [-0.110173, -1.354953, 21.16825]], "positions": [[2.364726, 5.75536, 16.463257], [0.719216, 3.47511, 17.212908], [2.372584, 1.212873, 17.732911], [0.716067, -0.950375, 18.573926], [2.365039, 4.183487, 19.363281], [0.711628, 1.952813, 20.061091], [2.363083, -0.239271, 20.784407], [0.817154, 6.256117, 0.414081], [2.468608, 4.064034, 1.137398], [0.815198, 1.833359, 1.835207], [2.464169, 6.967221, 2.624562], [0.807653, 4.803973, 3.465577], [2.461021, 2.541736, 3.985581], [0.815511, 0.261486, 4.735232], [2.391079, 2.833322, 15.153283], [0.73687, 0.506057, 15.173899], [2.424393, 5.732761, 13.83112], [0.758031, 3.450797, 13.090516], [2.407962, 1.176406, 12.5863], [0.762352, 6.370511, 11.702015], [2.417459, 4.134384, 10.928939], [0.762777, 1.882463, 10.269549], [2.417885, -0.353665, 9.496474], [0.772275, 4.84044, 8.612188], [2.422205, 2.56605, 8.107973], [0.755844, 0.284086, 7.367368], [2.443366, 5.51079, 6.024589], [0.789157, 3.183525, 6.045205], [5.669926, 5.75536, 16.463257], [4.024416, 3.47511, 17.212908], [5.677784, 1.212873, 17.732911], [4.021267, -0.950375, 18.573926], [5.670239, 4.183487, 19.363281], [4.016828, 1.952813, 20.061091], [5.668283, -0.239271, 20.784407], [4.122354, 6.256117, 0.414081], [5.773808, 4.064034, 1.137398], [4.120398, 1.833359, 1.835207], [5.769369, 6.967221, 2.624562], [4.112853, 4.803973, 3.465577], [5.766221, 2.541736, 3.985581], [4.120711, 0.261486, 4.735232], [5.696279, 2.833322, 15.153283], [4.04207, 0.506057, 15.173899], [5.729593, 5.732761, 13.83112], [4.063231, 3.450797, 13.090516], [5.713162, 1.176406, 12.5863], [4.067552, 6.370511, 11.702015], [5.722659, 4.134384, 10.928939], [4.067977, 1.882463, 10.269549], [5.723085, -0.353665, 9.496474], [4.077475, 4.84044, 8.612188], [5.727405, 2.56605, 8.107973], [4.061044, 0.284086, 7.367368], [5.748566, 5.51079, 6.024589], [4.094357, 3.183525, 6.045205], [8.975126, 5.75536, 16.463257], [7.329616, 3.47511, 17.212908], [8.982984, 1.212873, 17.732911], [7.326467, -0.950375, 18.573926], [8.975439, 4.183487, 19.363281], [7.322028, 1.952813, 20.061091], [8.973483, -0.239271, 20.784407], [7.427554, 6.256117, 0.414081], [9.079008, 4.064034, 1.137398], [7.425598, 1.833359, 1.835207], [9.074569, 6.967221, 2.624562], [7.418053, 4.803973, 3.465577], [9.071421, 2.541736, 3.985581], [7.425911, 0.261486, 4.735232], [9.001479, 2.833322, 15.153283], [7.34727, 0.506057, 15.173899], [9.034793, 5.732761, 13.83112], [7.368431, 3.450797, 13.090516], [9.018362, 1.176406, 12.5863], [7.372752, 6.370511, 11.702015], [9.027859, 4.134384, 10.928939], [7.373177, 1.882463, 10.269549], [9.028285, -0.353665, 9.496474], [7.382675, 4.84044, 8.612188], [9.032605, 2.56605, 8.107973], [7.366244, 0.284086, 7.367368], [9.053766, 5.51079, 6.024589], [7.399557, 3.183525, 6.045205]]}}, {"cell": "Σ5(210) tilt boundary with one Au", "site": "in place of one Ta, 0.0 Å from site 2, 12 neighbours at 2.74–3.25 Å and the next at 4.41", "energy_from_the_grain_eV": -0.345, "k_mesh": [3, 5, 2], "energy_eV": -838528.868130258, "stress_GPa": [[1.0898, 0.005, -0.2138], [0.005, 1.1668, 0.2914], [-0.2138, 0.2914, 1.1177]], "total_site_moment_bohr_magnetons": 0.0, "start_made_by": "relaxation in the learned potential PET-OMat", "start_angstrom": {"symbols": ["Ta", "Ta", "Ta", "Ta", "Ta", "Ta", "Ta", "Ta", "Ta", "Ta", "Ta", "Ta", "Ta", "Ta", "Ta", "Ta", "Ta", "Ta", "Ta", "Ta", "Ta", "Ta", "Ta", "Ta", "Ta", "Ta", "Ta", "Au", "Ta", "Ta", "Ta", "Ta", "Ta", "Ta", "Ta", "Ta", "Ta", "Ta", "Ta", "Ta", "Ta", "Ta", "Ta", "Ta", "Ta", "Ta", "Ta", "Ta", "Ta", "Ta", "Ta", "Ta", "Ta", "Ta", "Ta", "Ta", "Ta", "Ta", "Ta", "Ta", "Ta", "Ta", "Ta", "Ta", "Ta", "Ta", "Ta", "Ta", "Ta", "Ta", "Ta", "Ta", "Ta", "Ta", "Ta", "Ta", "Ta", "Ta", "Ta", "Ta", "Ta", "Ta", "Ta", "Ta"], "cell": [[9.9156, 0.0, 0.0], [0.0, 7.390652, 0.0], [-0.110173, -1.354953, 21.16825]], "positions": [[2.346015, 5.752485, 16.464095], [0.7127, 3.471004, 17.219675], [2.366206, 1.207535, 17.740693], [0.706329, -0.957754, 18.58727], [2.353792, 4.178545, 19.373154], [0.700954, 1.948665, 20.071896], [2.351279, -0.24453, 20.790831], [0.804181, 6.25526, 0.4217], [2.45238, 4.05561, 1.163214], [0.797848, 1.833149, 1.864564], [2.446534, 6.966926, 2.642878], [0.796181, 4.821916, 3.453679], [2.444142, 2.529072, 3.988528], [0.777078, 0.246551, 4.731172], [2.397695, 2.834572, 15.158688], [0.742187, 0.506759, 15.171221], [2.4551, 5.730002, 13.830538], [0.776822, 3.439056, 13.091588], [2.424651, 1.163647, 12.591962], [0.782365, 6.359538, 11.693632], [2.435177, 4.109729, 10.92073], [0.787028, 1.866602, 10.248585], [2.439361, -0.371861, 9.468536], [0.787533, 4.84606, 8.64454], [2.446326, 2.551733, 8.114344], [0.808111, 0.274432, 7.36491], [2.473272, 5.64372, 6.068513], [0.792473, 3.297744, 6.048573], [5.652894, 5.749167, 16.464344], [4.017529, 3.47025, 17.220163], [5.672409, 1.207814, 17.740457], [4.011197, -0.955434, 18.579548], [5.659392, 4.178005, 19.372932], [4.003012, 1.947896, 20.071405], [5.655789, -0.243458, 20.793904], [4.106435, 6.250166, 0.425423], [5.760818, 4.059886, 1.139649], [4.111791, 1.830204, 1.844669], [5.752452, 6.957879, 2.625722], [4.086302, 4.791447, 3.47636], [5.749121, 2.559195, 4.025234], [4.09246, 0.298629, 4.732382], [5.702495, 2.828842, 15.160082], [4.045644, 0.501583, 15.1857], [5.761442, 5.726168, 13.830564], [4.080872, 3.441089, 13.092899], [5.72904, 1.161461, 12.589659], [4.085335, 6.352305, 11.689932], [5.743147, 4.110849, 10.940818], [4.100464, 1.860222, 10.270953], [5.746969, -0.376514, 9.489076], [4.08135, 4.814859, 8.624543], [5.753056, 2.578571, 8.078408], [4.122231, 0.326255, 7.369082], [5.750675, 5.511474, 6.055865], [4.054874, 3.243211, 6.051173], [8.959438, 5.750844, 16.46391], [7.323348, 3.470014, 17.2201], [8.978896, 1.207031, 17.740391], [7.317013, -0.955745, 18.57966], [8.964717, 4.178286, 19.373123], [7.314344, 1.947731, 20.071523], [8.960779, -0.244811, 20.790771], [7.417966, 6.25003, 0.425577], [9.069153, 4.0557, 1.163683], [7.400145, 1.830166, 1.84524], [9.058656, 6.966811, 2.643623], [7.423306, 4.790985, 3.475798], [9.053796, 2.528064, 3.988571], [7.370887, 0.30155, 4.732702], [9.006993, 2.833206, 15.158819], [7.352821, 0.500615, 15.184401], [9.067548, 5.728162, 13.830583], [7.388939, 3.440091, 13.092119], [9.033656, 1.163016, 12.591518], [7.394963, 6.352334, 11.690293], [9.051587, 4.109966, 10.920435], [7.388433, 1.860413, 10.271009], [9.054125, -0.371481, 9.469008], [7.411202, 4.815239, 8.62408], [9.059296, 2.551269, 8.115029], [7.410935, 0.325057, 7.369137], [9.026995, 5.645336, 6.065236], [7.446575, 3.245152, 6.051418]]}, "relaxed_by_dft_angstrom": {"symbols": ["Ta", "Ta", "Ta", "Ta", "Ta", "Ta", "Ta", "Ta", "Ta", "Ta", "Ta", "Ta", "Ta", "Ta", "Ta", "Ta", "Ta", "Ta", "Ta", "Ta", "Ta", "Ta", "Ta", "Ta", "Ta", "Ta", "Ta", "Au", "Ta", "Ta", "Ta", "Ta", "Ta", "Ta", "Ta", "Ta", "Ta", "Ta", "Ta", "Ta", "Ta", "Ta", "Ta", "Ta", "Ta", "Ta", "Ta", "Ta", "Ta", "Ta", "Ta", "Ta", "Ta", "Ta", "Ta", "Ta", "Ta", "Ta", "Ta", "Ta", "Ta", "Ta", "Ta", "Ta", "Ta", "Ta", "Ta", "Ta", "Ta", "Ta", "Ta", "Ta", "Ta", "Ta", "Ta", "Ta", "Ta", "Ta", "Ta", "Ta", "Ta", "Ta", "Ta", "Ta"], "cell": [[9.9156, 0.0, 0.0], [0.0, 7.390652, 0.0], [-0.110173, -1.354953, 21.16825]], "positions": [[2.363432, 5.750053, 16.469566], [0.719775, 3.470221, 17.219749], [2.37152, 1.205412, 17.739296], [0.714969, -0.96252, 18.588987], [2.362427, 4.175773, 19.371808], [0.70925, 1.951181, 20.070283], [2.362434, -0.242226, 20.786979], [0.814519, 6.265645, 0.415638], [2.46294, 4.058912, 1.159979], [0.81098, 1.829177, 1.851611], [2.465984, 6.976302, 2.629623], [0.804318, 4.81913, 3.435027], [2.46687, 2.545459, 3.954998], [0.808862, 0.248354, 4.728348], [2.390977, 2.829372, 15.159806], [0.742115, 0.496302, 15.136862], [2.427156, 5.721025, 13.835911], [0.764128, 3.437648, 13.088962], [2.421254, 1.168238, 12.588561], [0.768994, 6.376355, 11.714552], [2.422725, 4.12504, 10.923517], [0.773388, 1.876129, 10.257206], [2.431052, -0.352431, 9.501238], [0.779934, 4.85445, 8.652245], [2.441266, 2.569508, 8.146188], [0.77413, 0.269025, 7.378618], [2.447626, 5.568665, 6.041262], [0.79183, 3.179079, 6.047578], [5.668801, 5.745549, 16.478582], [4.025353, 3.467627, 17.217209], [5.67813, 1.207049, 17.738071], [4.017754, -0.957364, 18.581014], [5.668435, 4.178422, 19.36776], [4.010522, 1.951962, 20.070223], [5.66585, -0.240392, 20.793487], [4.115248, 6.25317, 0.42899], [5.770111, 4.064638, 1.142406], [4.136756, 1.823789, 1.836967], [5.765442, 6.965216, 2.62849], [4.106929, 4.799475, 3.461494], [5.761337, 2.557478, 4.032131], [4.110833, 0.310869, 4.747353], [5.699923, 2.818808, 15.160448], [4.044324, 0.500399, 15.171847], [5.732867, 5.723593, 13.844919], [4.068319, 3.439599, 13.096006], [5.720567, 1.170078, 12.585285], [4.074637, 6.359542, 11.701031], [5.730716, 4.128628, 10.940219], [4.099301, 1.871142, 10.276364], [5.733553, -0.363297, 9.501926], [4.080988, 4.827644, 8.632705], [5.738697, 2.57948, 8.076405], [4.079824, 0.328124, 7.373369], [5.749757, 5.515499, 6.044289], [4.037425, 3.233384, 6.053047], [8.973314, 5.749744, 16.469576], [7.330186, 3.467568, 17.217372], [8.984278, 1.204838, 17.738733], [7.327847, -0.957664, 18.581429], [8.974415, 4.17557, 19.372109], [7.32391, 1.951587, 20.069851], [8.969437, -0.242651, 20.786572], [7.428694, 6.252811, 0.428466], [9.077761, 4.05888, 1.160459], [7.401062, 1.823643, 1.836261], [9.065557, 6.976851, 2.629909], [7.418454, 4.798796, 3.461352], [9.056626, 2.54488, 3.953972], [7.41633, 0.31035, 4.74507], [9.008224, 2.829409, 15.159244], [7.353755, 0.500111, 15.168618], [9.037673, 5.718382, 13.835839], [7.374942, 3.438772, 13.094786], [9.021111, 1.168228, 12.587651], [7.379609, 6.360057, 11.701236], [9.038301, 4.125389, 10.923938], [7.362962, 1.871356, 10.275889], [9.034612, -0.352885, 9.501185], [7.394056, 4.828183, 8.632483], [9.034686, 2.56869, 8.144832], [7.389073, 0.327932, 7.370821], [9.052776, 5.569711, 6.043579], [7.462524, 3.235292, 6.050746]]}}, {"cell": "Σ5(210) tilt boundary with one Au", "site": "in place of one Ta, 0.1 Å from site 3, with like sites only 2.63 Å apart, 12 neighbours at 2.65–3.24 Å and the next at 4.32", "energy_from_the_grain_eV": -0.318, "k_mesh": [3, 5, 2], "energy_eV": -838528.8415652232, "stress_GPa": [[1.0152, -0.0003, -0.2257], [-0.0003, 1.4487, 0.2201], [-0.2257, 0.2201, 1.0025]], "total_site_moment_bohr_magnetons": 0.0, "start_made_by": "relaxation in the learned potential PET-OMat", "start_angstrom": {"symbols": ["Ta", "Ta", "Ta", "Ta", "Ta", "Ta", "Ta", "Ta", "Ta", "Ta", "Ta", "Ta", "Ta", "Ta", "Ta", "Ta", "Ta", "Ta", "Ta", "Ta", "Ta", "Ta", "Ta", "Ta", "Ta", "Ta", "Ta", "Ta", "Ta", "Ta", "Ta", "Ta", "Ta", "Ta", "Ta", "Ta", "Ta", "Ta", "Ta", "Ta", "Ta", "Ta", "Ta", "Ta", "Ta", "Ta", "Ta", "Ta", "Ta", "Ta", "Ta", "Ta", "Ta", "Ta", "Ta", "Ta", "Ta", "Ta", "Ta", "Ta", "Ta", "Ta", "Ta", "Ta", "Ta", "Ta", "Ta", "Ta", "Ta", "Au", "Ta", "Ta", "Ta", "Ta", "Ta", "Ta", "Ta", "Ta", "Ta", "Ta", "Ta", "Ta", "Ta", "Ta"], "cell": [[9.9156, 0.0, 0.0], [0.0, 7.390652, 0.0], [-0.110173, -1.354953, 21.16825]], "positions": [[2.349942, 5.758479, 16.463633], [0.712817, 3.477801, 17.214001], [2.367406, 1.216605, 17.740912], [0.705391, -0.944505, 18.578915], [2.354193, 4.183744, 19.366336], [0.699922, 1.955015, 20.073306], [2.350522, -0.230755, 20.789534], [0.81806, 6.25172, 0.406068], [2.455094, 4.059945, 1.153663], [0.798976, 1.837438, 1.857498], [2.446484, 6.965558, 2.655941], [0.789468, 4.818323, 3.480073], [2.442137, 2.492784, 4.016133], [0.695171, 0.210533, 4.756762], [2.397942, 2.834961, 15.158779], [0.741321, 0.506706, 15.186547], [2.454784, 5.73431, 13.832668], [0.776197, 3.446931, 13.094437], [2.424527, 1.168285, 12.594981], [0.776771, 6.363811, 11.698238], [2.438382, 4.123571, 10.94197], [0.78589, 1.868165, 10.276747], [2.442847, -0.358833, 9.508359], [0.793578, 4.832269, 8.633596], [2.449166, 2.574467, 8.110313], [0.832382, 0.289102, 7.387699], [2.444771, 5.533145, 6.015345], [0.779346, 3.185909, 6.049287], [5.654551, 5.75851, 16.461955], [4.019416, 3.477794, 17.214747], [5.671767, 1.216743, 17.742063], [4.013481, -0.94427, 18.579159], [5.658765, 4.182937, 19.360286], [4.006974, 1.955019, 20.073128], [5.655923, -0.238862, 20.800479], [4.095161, 6.251882, 0.406116], [5.762961, 4.075369, 1.173815], [4.100024, 1.836968, 1.857662], [5.723134, 6.966959, 2.545254], [4.107788, 4.819588, 3.479539], [5.753266, 2.549848, 3.995405], [4.151674, 0.211923, 4.755512], [5.705412, 2.835386, 15.156847], [4.04728, 0.506924, 15.187749], [5.760954, 5.735206, 13.830344], [4.083266, 3.447604, 13.094385], [5.733603, 1.169736, 12.591034], [4.093862, 6.363786, 11.698037], [5.743491, 4.120625, 10.932971], [4.094281, 1.868566, 10.276528], [5.757624, -0.363017, 9.467046], [4.089172, 4.833065, 8.633546], [5.75525, 2.554867, 8.107006], [4.093105, 0.292165, 7.384021], [5.728551, 5.514375, 6.169954], [4.112101, 3.187732, 6.047871], [8.961199, 5.758207, 16.462049], [7.323803, 3.477332, 17.219104], [8.978674, 1.216771, 17.741768], [7.317133, -0.944707, 18.574033], [8.965884, 4.183042, 19.360051], [7.311335, 1.959957, 20.062605], [8.960797, -0.239087, 20.800166], [7.414762, 6.257025, 0.410382], [9.063512, 4.075157, 1.173738], [7.408422, 1.852528, 1.820448], [9.086822, 6.966015, 2.545014], [7.40818, 4.821431, 3.496307], [9.046229, 2.547197, 3.998656], [7.380234, 0.293132, 4.624975], [9.005075, 2.834798, 15.156591], [7.351757, 0.505218, 15.193137], [9.064495, 5.734064, 13.830659], [7.387419, 3.449971, 13.090271], [9.030767, 1.169595, 12.590954], [7.39289, 6.362006, 11.686695], [9.048842, 4.120322, 10.93331], [7.397578, 1.861522, 10.264157], [9.041858, -0.362847, 9.468373], [7.399364, 4.861947, 8.624152], [9.057544, 2.554585, 8.106626], [7.422123, 0.343615, 7.273924], [9.074851, 5.513961, 6.167291], [7.401515, 3.257542, 6.078757]]}, "relaxed_by_dft_angstrom": {"symbols": ["Ta", "Ta", "Ta", "Ta", "Ta", "Ta", "Ta", "Ta", "Ta", "Ta", "Ta", "Ta", "Ta", "Ta", "Ta", "Ta", "Ta", "Ta", "Ta", "Ta", "Ta", "Ta", "Ta", "Ta", "Ta", "Ta", "Ta", "Ta", "Ta", "Ta", "Ta", "Ta", "Ta", "Ta", "Ta", "Ta", "Ta", "Ta", "Ta", "Ta", "Ta", "Ta", "Ta", "Ta", "Ta", "Ta", "Ta", "Ta", "Ta", "Ta", "Ta", "Ta", "Ta", "Ta", "Ta", "Ta", "Ta", "Ta", "Ta", "Ta", "Ta", "Ta", "Ta", "Ta", "Ta", "Ta", "Ta", "Ta", "Ta", "Au", "Ta", "Ta", "Ta", "Ta", "Ta", "Ta", "Ta", "Ta", "Ta", "Ta", "Ta", "Ta", "Ta", "Ta"], "cell": [[9.9156, 0.0, 0.0], [0.0, 7.390652, 0.0], [-0.110173, -1.354953, 21.16825]], "positions": [[2.367145, 5.744875, 16.463144], [0.720931, 3.461215, 17.221003], [2.374519, 1.200219, 17.734476], [0.717681, -0.966767, 18.582312], [2.365376, 4.162117, 19.372276], [0.711727, 1.93344, 20.071248], [2.362285, -0.250576, 20.794415], [0.834746, 6.233403, 0.410258], [2.466989, 4.038781, 1.159167], [0.810994, 1.81751, 1.858077], [2.46087, 6.949391, 2.663015], [0.808893, 4.799302, 3.475971], [2.456401, 2.494034, 4.027323], [0.728168, 0.224782, 4.77371], [2.393835, 2.831275, 15.163494], [0.740157, 0.509236, 15.158486], [2.420566, 5.739834, 13.834311], [0.75879, 3.467665, 13.105611], [2.413461, 1.200692, 12.587688], [0.76073, 6.399274, 11.711514], [2.422007, 4.159878, 10.947364], [0.771266, 1.908094, 10.279699], [2.426736, -0.328035, 9.516285], [0.775901, 4.858495, 8.630938], [2.433645, 2.601911, 8.12623], [0.792504, 0.301356, 7.395145], [2.444557, 5.509561, 6.030303], [0.776633, 3.15454, 6.058219], [5.673403, 5.744265, 16.464608], [4.027801, 3.461408, 17.221263], [5.67722, 1.196653, 17.735502], [4.021982, -0.966719, 18.582334], [5.667496, 4.166878, 19.368327], [4.016752, 1.933566, 20.071389], [5.665055, -0.257107, 20.800038], [4.103103, 6.233881, 0.410295], [5.772235, 4.053014, 1.162189], [4.118437, 1.817195, 1.85789], [5.729909, 6.948456, 2.547627], [4.109131, 4.801423, 3.476533], [5.761724, 2.553808, 3.970848], [4.183514, 0.228019, 4.771496], [5.705075, 2.837788, 15.162623], [4.048252, 0.509189, 15.158855], [5.724171, 5.746748, 13.830479], [4.067743, 3.468124, 13.105915], [5.719837, 1.19911, 12.587089], [4.076832, 6.399046, 11.711316], [5.727879, 4.161181, 10.940531], [4.076675, 1.908214, 10.280433], [5.745927, -0.32153, 9.482338], [4.085134, 4.858852, 8.631162], [5.734375, 2.600274, 8.136784], [4.071764, 0.301455, 7.391103], [5.740527, 5.4777, 6.117035], [4.115468, 3.153858, 6.055535], [8.976119, 5.744265, 16.464737], [7.33231, 3.459188, 17.232119], [8.986759, 1.196685, 17.735493], [7.327348, -0.965249, 18.581042], [8.979116, 4.167197, 19.367705], [7.321808, 1.947023, 20.057164], [8.975708, -0.257078, 20.799672], [7.426602, 6.244377, 0.412366], [9.078342, 4.051641, 1.161459], [7.423719, 1.830543, 1.803926], [9.11208, 6.946903, 2.545915], [7.418498, 4.796887, 3.477592], [9.067144, 2.550894, 3.975071], [7.416407, 0.288045, 4.604866], [8.99832, 2.837594, 15.162055], [7.352087, 0.505602, 15.152622], [9.033431, 5.746117, 13.831012], [7.371217, 3.4715, 13.101363], [9.022775, 1.199437, 12.586527], [7.376846, 6.402314, 11.698756], [9.032308, 4.161276, 10.940309], [7.382442, 1.902498, 10.272011], [9.021169, -0.320897, 9.48174], [7.388256, 4.89933, 8.610125], [9.046376, 2.599506, 8.135534], [7.38489, 0.35675, 7.257592], [9.06173, 5.477468, 6.111437], [7.400644, 3.163144, 6.074964]]}}, {"cell": "Σ5(210) tilt boundary with one Au", "site": "in place of one Ta, 0.1 Å from site 3, with like sites only 2.63 Å apart, 12 neighbours at 2.65–3.23 Å and the next at 4.32", "energy_from_the_grain_eV": -0.273, "k_mesh": [3, 5, 2], "energy_eV": -838528.7969926891, "stress_GPa": [[1.0116, -0.002, -0.2161], [-0.002, 1.4721, 0.4151], [-0.2161, 0.4151, 0.9814]], "total_site_moment_bohr_magnetons": 0.0, "start_made_by": "relaxation in the learned potential PET-OMat", "start_angstrom": {"symbols": ["Ta", "Ta", "Ta", "Ta", "Ta", "Ta", "Ta", "Ta", "Ta", "Ta", "Ta", "Ta", "Ta", "Ta", "Ta", "Ta", "Ta", "Ta", "Ta", "Ta", "Ta", "Ta", "Ta", "Ta", "Ta", "Au", "Ta", "Ta", "Ta", "Ta", "Ta", "Ta", "Ta", "Ta", "Ta", "Ta", "Ta", "Ta", "Ta", "Ta", "Ta", "Ta", "Ta", "Ta", "Ta", "Ta", "Ta", "Ta", "Ta", "Ta", "Ta", "Ta", "Ta", "Ta", "Ta", "Ta", "Ta", "Ta", "Ta", "Ta", "Ta", "Ta", "Ta", "Ta", "Ta", "Ta", "Ta", "Ta", "Ta", "Ta", "Ta", "Ta", "Ta", "Ta", "Ta", "Ta", "Ta", "Ta", "Ta", "Ta", "Ta", "Ta", "Ta", "Ta"], "cell": [[9.9156, 0.0, 0.0], [0.0, 7.390652, 0.0], [-0.110173, -1.354953, 21.16825]], "positions": [[2.346059, 5.751316, 16.471314], [0.710229, 3.471106, 17.218033], [2.365594, 1.209843, 17.736897], [0.705012, -0.952449, 18.583819], [2.352614, 4.181464, 19.371182], [0.699107, 1.953878, 20.068881], [2.346949, -0.237398, 20.793083], [0.802581, 6.258501, 0.427836], [2.45205, 4.067577, 1.149272], [0.796332, 1.829849, 1.851465], [2.432491, 6.979098, 2.647155], [0.795641, 4.842706, 3.480403], [2.439836, 2.536233, 3.994988], [0.772169, 0.323454, 4.83797], [2.39804, 2.828643, 15.157788], [0.743521, 0.501899, 15.168214], [2.456788, 5.716237, 13.848058], [0.778314, 3.441367, 13.093622], [2.429566, 1.167172, 12.578327], [0.784631, 6.368891, 11.713793], [2.439356, 4.139901, 10.912292], [0.789013, 1.892513, 10.300145], [2.472364, -0.365967, 9.566507], [0.790978, 4.850711, 8.601683], [2.441042, 2.574558, 8.105165], [0.813921, 0.323247, 7.478967], [2.469315, 5.518552, 5.962945], [0.79104, 3.266934, 6.01768], [5.652394, 5.750359, 16.468836], [4.016199, 3.471542, 17.218215], [5.671194, 1.20828, 17.736037], [4.009889, -0.953096, 18.580984], [5.657343, 4.181958, 19.370992], [4.003027, 1.952952, 20.067286], [5.654181, -0.238382, 20.787023], [4.101502, 6.259504, 0.419946], [5.759296, 4.070661, 1.138743], [4.101298, 1.837852, 1.839716], [5.750963, 6.978495, 2.609735], [4.105363, 4.813583, 3.464439], [5.746554, 2.5606, 3.993071], [4.094726, 0.27248, 4.718625], [5.701069, 2.829055, 15.157744], [4.049868, 0.49905, 15.161522], [5.763925, 5.717579, 13.838624], [4.082186, 3.438831, 13.088449], [5.73222, 1.178074, 12.585034], [4.099722, 6.366284, 11.723458], [5.745739, 4.128251, 10.931226], [4.093975, 1.88099, 10.254613], [5.749065, -0.363383, 9.472829], [4.091198, 4.846482, 8.618924], [5.754433, 2.517037, 8.087349], [4.045867, 0.23656, 7.349827], [5.750158, 5.530059, 6.085795], [4.080161, 3.188871, 6.055315], [8.956421, 5.75155, 16.47247], [7.3202, 3.47081, 17.218292], [8.977075, 1.209574, 17.73678], [7.315334, -0.953472, 18.581718], [8.962253, 4.181315, 19.37143], [7.310803, 1.952984, 20.067699], [8.961604, -0.23753, 20.79323], [7.419573, 6.259362, 0.419668], [9.066319, 4.06781, 1.149869], [7.406812, 1.83757, 1.839924], [9.070165, 6.979591, 2.647917], [7.401783, 4.813831, 3.464899], [9.053404, 2.535697, 3.994602], [7.361176, 0.270875, 4.716882], [9.004878, 2.828637, 15.157806], [7.35379, 0.500016, 15.158502], [9.072586, 5.715876, 13.848533], [7.389504, 3.438259, 13.088659], [9.033899, 1.167086, 12.577951], [7.386908, 6.366372, 11.7228], [9.051885, 4.139557, 10.912423], [7.400481, 1.881023, 10.253909], [9.026692, -0.366419, 9.565077], [7.405152, 4.846362, 8.618971], [9.069193, 2.572633, 8.106242], [7.492195, 0.237113, 7.349856], [9.031691, 5.517988, 5.964487], [7.419557, 3.188387, 6.055978]]}, "relaxed_by_dft_angstrom": {"symbols": ["Ta", "Ta", "Ta", "Ta", "Ta", "Ta", "Ta", "Ta", "Ta", "Ta", "Ta", "Ta", "Ta", "Ta", "Ta", "Ta", "Ta", "Ta", "Ta", "Ta", "Ta", "Ta", "Ta", "Ta", "Ta", "Au", "Ta", "Ta", "Ta", "Ta", "Ta", "Ta", "Ta", "Ta", "Ta", "Ta", "Ta", "Ta", "Ta", "Ta", "Ta", "Ta", "Ta", "Ta", "Ta", "Ta", "Ta", "Ta", "Ta", "Ta", "Ta", "Ta", "Ta", "Ta", "Ta", "Ta", "Ta", "Ta", "Ta", "Ta", "Ta", "Ta", "Ta", "Ta", "Ta", "Ta", "Ta", "Ta", "Ta", "Ta", "Ta", "Ta", "Ta", "Ta", "Ta", "Ta", "Ta", "Ta", "Ta", "Ta", "Ta", "Ta", "Ta", "Ta"], "cell": [[9.9156, 0.0, 0.0], [0.0, 7.390652, 0.0], [-0.110173, -1.354953, 21.16825]], "positions": [[2.364991, 5.783562, 16.49051], [0.72384, 3.49876, 17.201281], [2.376, 1.238638, 17.73317], [0.718135, -0.925855, 18.589859], [2.365829, 4.206104, 19.366594], [0.7126, 1.986499, 20.062077], [2.36066, -0.205745, 20.789615], [0.817132, 6.297353, 0.42947], [2.467129, 4.105957, 1.147041], [0.813242, 1.864151, 1.832647], [2.448847, 7.016392, 2.649602], [0.806891, 4.874495, 3.484106], [2.462345, 2.584381, 3.956685], [0.811423, 0.342358, 4.867318], [2.404301, 2.809322, 15.154846], [0.740888, 0.488916, 15.145841], [2.433193, 5.669154, 13.866369], [0.759413, 3.405739, 13.105565], [2.414384, 1.129937, 12.566281], [0.764723, 6.330615, 11.728904], [2.41579, 4.104052, 10.92929], [0.768948, 1.854226, 10.304622], [2.465806, -0.396555, 9.585582], [0.774437, 4.81925, 8.611387], [2.432297, 2.574512, 8.128682], [0.775948, 0.298808, 7.514924], [2.453877, 5.46944, 5.981277], [0.791659, 3.139625, 6.02312], [5.674059, 5.789438, 16.480024], [4.027799, 3.504721, 17.208388], [5.679834, 1.239647, 17.731602], [4.02509, -0.925308, 18.588769], [5.672366, 4.207749, 19.363646], [4.016288, 1.984909, 20.061101], [5.668895, -0.202043, 20.787671], [4.114127, 6.294184, 0.415719], [5.77365, 4.104377, 1.139566], [4.11884, 1.867212, 1.82672], [5.767385, 7.006505, 2.611144], [4.110436, 4.839408, 3.46974], [5.762333, 2.587142, 3.970521], [4.127905, 0.287653, 4.727941], [5.697987, 2.833687, 15.15083], [4.049999, 0.495682, 15.137304], [5.727923, 5.679033, 13.845547], [4.066521, 3.390169, 13.078267], [5.719724, 1.138545, 12.576101], [4.081448, 6.328018, 11.728203], [5.726456, 4.095424, 10.921723], [4.071824, 1.850178, 10.252021], [5.729076, -0.396095, 9.466341], [4.080797, 4.819074, 8.624565], [5.735564, 2.507902, 8.074309], [3.9951, 0.237711, 7.345339], [5.748923, 5.501757, 6.095034], [4.079013, 3.140928, 6.04131], [8.988026, 5.783491, 16.48978], [7.333434, 3.504791, 17.206713], [8.984972, 1.240387, 17.734713], [7.326222, -0.923118, 18.585851], [8.977545, 4.206634, 19.365804], [7.324212, 1.985386, 20.061208], [8.975834, -0.205342, 20.789115], [7.436417, 6.294161, 0.415274], [9.07935, 4.106162, 1.146905], [7.424412, 1.867119, 1.827069], [9.089211, 7.016972, 2.650359], [7.418994, 4.839508, 3.469726], [9.063838, 2.583338, 3.957319], [7.400192, 0.286615, 4.722455], [8.996077, 2.809776, 15.155169], [7.347338, 0.498424, 15.15959], [9.017621, 5.671537, 13.864777], [7.369244, 3.3909, 13.079047], [9.020072, 1.128703, 12.568724], [7.364713, 6.325389, 11.722984], [9.03559, 4.102267, 10.929578], [7.383716, 1.849389, 10.251616], [8.991693, -0.397724, 9.58277], [7.388337, 4.817452, 8.625101], [9.038525, 2.567765, 8.124517], [7.464033, 0.234733, 7.342321], [9.048616, 5.472151, 5.98465], [7.417078, 3.144651, 6.039165]]}}], "run_times": ["r²SCAN equation of state in the DFT code (1 atoms): 13 s on 16 vCPUs (Intel Xeon).", "vibrations with the learned potential PET-OMat (128 atoms): 99 s on 16 vCPUs (AMD EPYC).", "search for sites, and vibrations, with the learned potential PET-OMat, 4 runs (80 to 128 atoms): 107 to 164 s each on 16 vCPUs (AMD EPYC).", "r²SCAN relaxation, 13 runs (80 to 128 atoms): 41 to 1,900 s each on 16 vCPUs (AMD EPYC, Intel Xeon).", "search for the boundary's structure with the learned potential PET-OMat, 3 runs (80 to 108 atoms): 35 to 61 s each on 16 vCPUs (AMD EPYC)."]}